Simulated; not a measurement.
{"material": "Ge in Ag at 700 K", "family": "solutes at the grain boundaries of a chip's metals", "design": {"metal": "Ag", "solute": "Ge", "kelvin": 700}, "subject": "A solute's segregation to high-angle grain boundaries of a metal", "method": "The DFT code: r²SCAN with PAW at 420 eV and Gaussian smearing of 0.2 eV, extrapolated to none, with spin where the host is Ni, and a starting spin on solutes that may keep one. One solute lies in a cube of 108 atoms, or at one of three high-angle boundaries in a periodic bicrystal of 88 to 100. The learned potential PET-OMat (or PET-MAD, for O and F in Ni) picks up to four sites at each, and DFT relaxes them. The boundaries' widths, the harmonic vibrations and the thermal expansion come from such a potential. White and Coghlan's isotherm combines the sites. Each energy is corrected, from DFT's stress, for the strain that the cell would release if the grain could swell or the boundary widen. The boundary's stiffness is the potential's.", "check_against_measurements": {"summary": "Fourteen pairs, eleven in Cu or Ni and one each in Al, Pt and Nb, were compared with tracer diffusion, Auger spectra, microanalysis and boundary energies (among them Divinski and co-workers' on Ag, Bi, Ge and Ni in Cu), whose methods can differ by 0.3 eV, and by 0.9 for Fe in Cu. The change between two solutes, which was tested only in Cu and Ni, was 0.28 eV off, against 0.46 for predicting no change (in Cu alone, 0.27 against 0.34), with 17 of 18 large changes in the right direction, and our values were on average 0.2 eV too strong, and up to 0.5, or 0.7 for Co in Nb, a metal that isn't offered because one of our boundaries in it is unsound. The measured values were about 0.6 of ours, so the error grows with the strength, and none stronger than −1.1 eV was checked outside Fe. In Fe, which isn't offered, ten pairs did worse than predicting no change (0.55 against 0.35). Six more pairs, whose measurements are probably only bounds, came out 0.2 to 0.7 eV stronger than those, and nothing checks a solute in Ag, the deepest site or the added volume. The clean boundaries' energies, which the reports print, failed a check against hot metals (0.92 J/m² in Cu, against 0.63).", "properties": {"free energy of segregation to the boundaries": {"bar": "missed, with an error in a change of 0.28 eV on the fourteen pairs that we picked after seeing the measurements and before calculating, which is just at the bar and beats the 0.46 of predicting no change, and of 0.47 eV, with 12 of 18 large changes in the right direction, under the rules as first written, where predicting no change gives 0.39", "least_change_taken_as_resolved": "0.55 eV"}}, "failed": {"a clean boundary's energy": "an error in a change of 0.60 in the logarithm, against a bar of 0.30 and 0.50 for predicting no change"}}, "limits": "Three ordered boundaries stand for a polycrystal's. The sites fill independently, so solutes neither attract nor repel one another, beyond their own images 7 to 10 Å away. Whether the solute would dissolve or precipitate isn't tested. A site is set aside if the boundary rebuilds around it and stays so without the solute. In the small cell one grain can slide about 1 Å towards a solute. Such sites are kept, and their number is rough. A solute with no preference comes out near −0.05 eV, since the sites that are counted can make several monolayers. A solute with spin starts from one state in each cell, and no lower one is sought. In test cells of non-magnetic metals, of which only Cu's had a grain boundary, other starts lowered none by more than 0.13 eV, except Co in Au (0.7 eV).", "values": [{"property": "volume that one dissolved atom adds", "value": 0.09, "unit": "Å³"}, {"property": "free energy of segregation to the boundaries", "value": -0.227, "unit": "eV"}, {"property": "segregation energy at the deepest site that was calculated", "value": -0.431, "unit": "eV"}], "free_energy_of_segregation_eV_by_kelvin": {"400": -0.255, "500": -0.24, "600": -0.231, "700": -0.227, "800": -0.226, "900": -0.227}, "report": "Ag is fcc here, with a = 4.105 Å and a bulk modulus of 102 GPa.\nIn the grain, Ge (in place of one Ag, 12 neighbours at 2.90 Å and the next at 4.12) changes the volume by +0.09 Å³, or +1% of one Ag atom's. The learned potential PET-OMat relaxed that cell, and r²SCAN's forces on it were too small to ask for a further step.\nThe energy to move one Ge from the grain to each site, without vibrations, so that a negative one attracts it. The learned potential PET-OMat picked and first relaxed these sites, and r²SCAN in the DFT code relaxed them further wherever its forces asked for that. A site's number names a place in that clean boundary, and is the same for every solute in this metal. Its count can take in other sites that are nearly alike.\n  Σ5(210) tilt, clean 0.58 J/m² at 0 K:\n    -0.43 eV, counted as 10.6 sites/nm² (in place of one Ag, 0.2 Å from site 1, with like sites only 2.62 Å apart, 9 neighbours at 2.53–2.99 Å and the next at 3.51)\n    -0.35 eV, counted as 5.3 sites/nm² (interstitial, 11 neighbours at 2.54–3.45 Å and the next at 4.07)\n    -0.05 eV, counted as 10.6 sites/nm² (in place of one Ag, 0.1 Å from site 2, 11 neighbours at 2.72–3.15 Å and the next at 3.74)\n  Σ9(221) tilt, clean 0.45 J/m² at 0 K:\n    -0.14 eV, counted as 7.9 sites/nm² (in place of one Ag, 0.0 Å from site 1, with like sites only 2.90 Å apart, 10 neighbours at 2.64–2.93 Å and the next at 4.01)\n    -0.05 eV, counted as 7.9 sites/nm² (in place of one Ag, 0.1 Å from site 2, with like sites only 2.90 Å apart, 10 neighbours at 2.63–2.95 Å and the next at 3.78)\n    +0.00 eV, counted as 7.9 sites/nm² (in place of one Ag, 0.0 Å from site 7, with like sites only 2.90 Å apart, 11 neighbours at 2.82–2.96 Å and the next at 4.04)\n    +0.15 eV, counted as 7.9 sites/nm² (interstitial, with like sites only 2.89 Å apart, 8 neighbours at 2.47–2.68 Å and the next at 3.59)\n  Σ5(100) twist, clean 0.47 J/m² at 0 K:\n    -0.23 eV, counted as 19.0 sites/nm² (in place of one Ag, 0.1 Å from site 1, with like sites only 2.71 Å apart, 10 neighbours at 2.60–3.19 Å and the next at 3.80)\n    -0.10 eV, counted as 9.5 sites/nm² (interstitial, 9 neighbours at 2.53–2.83 Å and the next at 3.69)\n    +0.02 eV, counted as 23.7 sites/nm² (in place of one Ag, 0.0 Å from site 3, with like sites only 2.85 Å apart, 12 neighbours at 2.80–3.05 Å and the next at 4.03)\nTo the three boundaries together, at 700 K and a quarter of a monolayer, the free energy of segregation is -0.23 eV. It would be -0.32 without the vibrations and thermal expansion, which are the learned potential's, on the structures that it relaxed.", "cells": [{"cell": "clean grain", "dft_version": "0.2.0", "k_mesh": [6, 6, 6], "energy_eV": -821225.5032094361, "stress_GPa": [[0.0319, -0.0, 0.0], [-0.0, 0.0319, -0.0], [0.0, -0.0, 0.0319]], "total_site_moment_bohr_magnetons": 0.0, "start_made_by": "the ideal lattice", "start_angstrom": {"symbols": ["Ag", "Ag", "Ag", "Ag", "Ag", "Ag", "Ag", "Ag", "Ag", "Ag", "Ag", "Ag", "Ag", "Ag", "Ag", "Ag", "Ag", "Ag", "Ag", "Ag", "Ag", "Ag", "Ag", "Ag", "Ag", "Ag", "Ag", "Ag", "Ag", "Ag", "Ag", "Ag", "Ag", "Ag", "Ag", "Ag", "Ag", "Ag", "Ag", "Ag", "Ag", "Ag", "Ag", "Ag", "Ag", "Ag", "Ag", "Ag", "Ag", "Ag", "Ag", "Ag", "Ag", "Ag", "Ag", "Ag", "Ag", "Ag", "Ag", "Ag", "Ag", "Ag", "Ag", "Ag", "Ag", "Ag", "Ag", "Ag", "Ag", "Ag", "Ag", "Ag", "Ag", "Ag", "Ag", "Ag", "Ag", "Ag", "Ag", "Ag", "Ag", "Ag", "Ag", "Ag", "Ag", "Ag", "Ag", "Ag", "Ag", "Ag", "Ag", "Ag", "Ag", "Ag", "Ag", "Ag", "Ag", "Ag", "Ag", "Ag", "Ag", "Ag", "Ag", "Ag", "Ag", "Ag", "Ag", "Ag"], "cell": [[12.3144, 0.0, 0.0], [0.0, 12.3144, 0.0], [0.0, 0.0, 12.3144]], "positions": [[0.0, 0.0, 0.0], [0.0, 2.0524, 2.0524], [2.0524, 0.0, 2.0524], [2.0524, 2.0524, 0.0], [0.0, 0.0, 4.1048], [0.0, 2.0524, 6.1572], [2.0524, 0.0, 6.1572], [2.0524, 2.0524, 4.1048], [0.0, 0.0, 8.2096], [0.0, 2.0524, 10.262], [2.0524, 0.0, 10.262], [2.0524, 2.0524, 8.2096], [0.0, 4.1048, 0.0], [0.0, 6.1572, 2.0524], [2.0524, 4.1048, 2.0524], [2.0524, 6.1572, 0.0], [0.0, 4.1048, 4.1048], [0.0, 6.1572, 6.1572], [2.0524, 4.1048, 6.1572], [2.0524, 6.1572, 4.1048], [0.0, 4.1048, 8.2096], [0.0, 6.1572, 10.262], [2.0524, 4.1048, 10.262], [2.0524, 6.1572, 8.2096], [0.0, 8.2096, 0.0], [0.0, 10.262, 2.0524], [2.0524, 8.2096, 2.0524], [2.0524, 10.262, 0.0], [0.0, 8.2096, 4.1048], [0.0, 10.262, 6.1572], [2.0524, 8.2096, 6.1572], [2.0524, 10.262, 4.1048], [0.0, 8.2096, 8.2096], [0.0, 10.262, 10.262], [2.0524, 8.2096, 10.262], [2.0524, 10.262, 8.2096], [4.1048, 0.0, 0.0], [4.1048, 2.0524, 2.0524], [6.1572, 0.0, 2.0524], [6.1572, 2.0524, 0.0], [4.1048, 0.0, 4.1048], [4.1048, 2.0524, 6.1572], [6.1572, 0.0, 6.1572], [6.1572, 2.0524, 4.1048], [4.1048, 0.0, 8.2096], [4.1048, 2.0524, 10.262], [6.1572, 0.0, 10.262], [6.1572, 2.0524, 8.2096], [4.1048, 4.1048, 0.0], [4.1048, 6.1572, 2.0524], [6.1572, 4.1048, 2.0524], [6.1572, 6.1572, 0.0], [4.1048, 4.1048, 4.1048], [4.1048, 6.1572, 6.1572], [6.1572, 4.1048, 6.1572], [6.1572, 6.1572, 4.1048], [4.1048, 4.1048, 8.2096], [4.1048, 6.1572, 10.262], [6.1572, 4.1048, 10.262], [6.1572, 6.1572, 8.2096], [4.1048, 8.2096, 0.0], [4.1048, 10.262, 2.0524], [6.1572, 8.2096, 2.0524], [6.1572, 10.262, 0.0], [4.1048, 8.2096, 4.1048], [4.1048, 10.262, 6.1572], [6.1572, 8.2096, 6.1572], [6.1572, 10.262, 4.1048], [4.1048, 8.2096, 8.2096], [4.1048, 10.262, 10.262], [6.1572, 8.2096, 10.262], [6.1572, 10.262, 8.2096], [8.2096, 0.0, 0.0], [8.2096, 2.0524, 2.0524], [10.262, 0.0, 2.0524], [10.262, 2.0524, 0.0], [8.2096, 0.0, 4.1048], [8.2096, 2.0524, 6.1572], [10.262, 0.0, 6.1572], [10.262, 2.0524, 4.1048], [8.2096, 0.0, 8.2096], [8.2096, 2.0524, 10.262], [10.262, 0.0, 10.262], [10.262, 2.0524, 8.2096], [8.2096, 4.1048, 0.0], [8.2096, 6.1572, 2.0524], [10.262, 4.1048, 2.0524], [10.262, 6.1572, 0.0], [8.2096, 4.1048, 4.1048], [8.2096, 6.1572, 6.1572], [10.262, 4.1048, 6.1572], [10.262, 6.1572, 4.1048], [8.2096, 4.1048, 8.2096], [8.2096, 6.1572, 10.262], [10.262, 4.1048, 10.262], [10.262, 6.1572, 8.2096], [8.2096, 8.2096, 0.0], [8.2096, 10.262, 2.0524], [10.262, 8.2096, 2.0524], [10.262, 10.262, 0.0], [8.2096, 8.2096, 4.1048], [8.2096, 10.262, 6.1572], [10.262, 8.2096, 6.1572], [10.262, 10.262, 4.1048], [8.2096, 8.2096, 8.2096], [8.2096, 10.262, 10.262], [10.262, 8.2096, 10.262], [10.262, 10.262, 8.2096]]}, "relaxed_by_dft_angstrom": {"symbols": ["Ag", "Ag", "Ag", "Ag", "Ag", "Ag", "Ag", "Ag", "Ag", "Ag", "Ag", "Ag", "Ag", "Ag", "Ag", "Ag", "Ag", "Ag", "Ag", "Ag", "Ag", "Ag", "Ag", "Ag", "Ag", "Ag", "Ag", "Ag", "Ag", "Ag", "Ag", "Ag", "Ag", "Ag", "Ag", "Ag", "Ag", "Ag", "Ag", "Ag", "Ag", "Ag", "Ag", "Ag", "Ag", "Ag", "Ag", "Ag", "Ag", "Ag", "Ag", "Ag", "Ag", "Ag", "Ag", "Ag", "Ag", "Ag", "Ag", "Ag", "Ag", "Ag", "Ag", "Ag", "Ag", "Ag", "Ag", "Ag", "Ag", "Ag", "Ag", "Ag", "Ag", "Ag", "Ag", "Ag", "Ag", "Ag", "Ag", "Ag", "Ag", "Ag", "Ag", "Ag", "Ag", "Ag", "Ag", "Ag", "Ag", "Ag", "Ag", "Ag", "Ag", "Ag", "Ag", "Ag", "Ag", "Ag", "Ag", "Ag", "Ag", "Ag", "Ag", "Ag", "Ag", "Ag", "Ag", "Ag"], "cell": [[12.3144, 0.0, 0.0], [0.0, 12.3144, 0.0], [0.0, 0.0, 12.3144]], "positions": [[0.0, 0.0, 0.0], [0.0, 2.0524, 2.0524], [2.0524, 0.0, 2.0524], [2.0524, 2.0524, 0.0], [0.0, 0.0, 4.1048], [0.0, 2.0524, 6.1572], [2.0524, 0.0, 6.1572], [2.0524, 2.0524, 4.1048], [0.0, 0.0, 8.2096], [0.0, 2.0524, 10.262], [2.0524, 0.0, 10.262], [2.0524, 2.0524, 8.2096], [0.0, 4.1048, 0.0], [0.0, 6.1572, 2.0524], [2.0524, 4.1048, 2.0524], [2.0524, 6.1572, 0.0], [0.0, 4.1048, 4.1048], [0.0, 6.1572, 6.1572], [2.0524, 4.1048, 6.1572], [2.0524, 6.1572, 4.1048], [0.0, 4.1048, 8.2096], [0.0, 6.1572, 10.262], [2.0524, 4.1048, 10.262], [2.0524, 6.1572, 8.2096], [0.0, 8.2096, 0.0], [0.0, 10.262, 2.0524], [2.0524, 8.2096, 2.0524], [2.0524, 10.262, 0.0], [0.0, 8.2096, 4.1048], [0.0, 10.262, 6.1572], [2.0524, 8.2096, 6.1572], [2.0524, 10.262, 4.1048], [0.0, 8.2096, 8.2096], [0.0, 10.262, 10.262], [2.0524, 8.2096, 10.262], [2.0524, 10.262, 8.2096], [4.1048, 0.0, 0.0], [4.1048, 2.0524, 2.0524], [6.1572, 0.0, 2.0524], [6.1572, 2.0524, 0.0], [4.1048, 0.0, 4.1048], [4.1048, 2.0524, 6.1572], [6.1572, 0.0, 6.1572], [6.1572, 2.0524, 4.1048], [4.1048, 0.0, 8.2096], [4.1048, 2.0524, 10.262], [6.1572, 0.0, 10.262], [6.1572, 2.0524, 8.2096], [4.1048, 4.1048, 0.0], [4.1048, 6.1572, 2.0524], [6.1572, 4.1048, 2.0524], [6.1572, 6.1572, 0.0], [4.1048, 4.1048, 4.1048], [4.1048, 6.1572, 6.1572], [6.1572, 4.1048, 6.1572], [6.1572, 6.1572, 4.1048], [4.1048, 4.1048, 8.2096], [4.1048, 6.1572, 10.262], [6.1572, 4.1048, 10.262], [6.1572, 6.1572, 8.2096], [4.1048, 8.2096, 0.0], [4.1048, 10.262, 2.0524], [6.1572, 8.2096, 2.0524], [6.1572, 10.262, 0.0], [4.1048, 8.2096, 4.1048], [4.1048, 10.262, 6.1572], [6.1572, 8.2096, 6.1572], [6.1572, 10.262, 4.1048], [4.1048, 8.2096, 8.2096], [4.1048, 10.262, 10.262], [6.1572, 8.2096, 10.262], [6.1572, 10.262, 8.2096], [8.2096, 0.0, 0.0], [8.2096, 2.0524, 2.0524], [10.262, 0.0, 2.0524], [10.262, 2.0524, 0.0], [8.2096, 0.0, 4.1048], [8.2096, 2.0524, 6.1572], [10.262, 0.0, 6.1572], [10.262, 2.0524, 4.1048], [8.2096, 0.0, 8.2096], [8.2096, 2.0524, 10.262], [10.262, 0.0, 10.262], [10.262, 2.0524, 8.2096], [8.2096, 4.1048, 0.0], [8.2096, 6.1572, 2.0524], [10.262, 4.1048, 2.0524], [10.262, 6.1572, 0.0], [8.2096, 4.1048, 4.1048], [8.2096, 6.1572, 6.1572], [10.262, 4.1048, 6.1572], [10.262, 6.1572, 4.1048], [8.2096, 4.1048, 8.2096], [8.2096, 6.1572, 10.262], [10.262, 4.1048, 10.262], [10.262, 6.1572, 8.2096], [8.2096, 8.2096, 0.0], [8.2096, 10.262, 2.0524], [10.262, 8.2096, 2.0524], [10.262, 10.262, 0.0], [8.2096, 8.2096, 4.1048], [8.2096, 10.262, 6.1572], [10.262, 8.2096, 6.1572], [10.262, 10.262, 4.1048], [8.2096, 8.2096, 8.2096], [8.2096, 10.262, 10.262], [10.262, 8.2096, 10.262], [10.262, 10.262, 8.2096]]}}, {"cell": "grain with one Ge", "site": "in place of one Ag, 12 neighbours at 2.90 Å and the next at 4.12", "energy_from_the_grain_eV": 0.0, "k_mesh": [6, 6, 6], "energy_eV": -817923.9623460228, "stress_GPa": [[0.027, -0.0, 0.0], [-0.0, 0.027, -0.0], [0.0, -0.0, 0.027]], "total_site_moment_bohr_magnetons": 0.0, "start_made_by": "relaxation in the learned potential PET-OMat", "start_angstrom": {"symbols": ["Ge", "Ag", "Ag", "Ag", "Ag", "Ag", "Ag", "Ag", "Ag", "Ag", "Ag", "Ag", "Ag", "Ag", "Ag", "Ag", "Ag", "Ag", "Ag", "Ag", "Ag", "Ag", "Ag", "Ag", "Ag", "Ag", "Ag", "Ag", "Ag", "Ag", "Ag", "Ag", "Ag", "Ag", "Ag", "Ag", "Ag", "Ag", "Ag", "Ag", "Ag", "Ag", "Ag", "Ag", "Ag", "Ag", "Ag", "Ag", "Ag", "Ag", "Ag", "Ag", "Ag", "Ag", "Ag", "Ag", "Ag", "Ag", "Ag", "Ag", "Ag", "Ag", "Ag", "Ag", "Ag", "Ag", "Ag", "Ag", "Ag", "Ag", "Ag", "Ag", "Ag", "Ag", "Ag", "Ag", "Ag", "Ag", "Ag", "Ag", "Ag", "Ag", "Ag", "Ag", "Ag", "Ag", "Ag", "Ag", "Ag", "Ag", "Ag", "Ag", "Ag", "Ag", "Ag", "Ag", "Ag", "Ag", "Ag", "Ag", "Ag", "Ag", "Ag", "Ag", "Ag", "Ag", "Ag", "Ag"], "cell": [[12.3144, 0.0, 0.0], [0.0, 12.3144, 0.0], [0.0, 0.0, 12.3144]], "positions": [[0.001141, 0.002503, 0.005775], [0.001141, 2.05597, 2.059242], [2.054608, 0.002503, 2.059242], [2.054608, 2.05597, 0.005775], [0.001141, 0.002503, 4.126252], [0.001141, 2.058824, 6.162975], [2.057462, 0.002503, 6.162975], [2.054154, 2.055515, 4.111324], [0.001141, 0.002503, 8.199698], [0.001141, 2.05597, 10.266708], [2.054608, 0.002503, 10.266708], [2.054154, 2.055515, 8.214626], [0.001141, 4.12298, 0.005775], [0.001141, 6.159703, 2.062096], [2.054154, 4.108052, 2.058787], [2.057462, 6.159703, 0.005775], [0.001141, 4.104508, 4.10778], [0.001141, 6.159703, 6.162975], [2.053215, 4.107944, 6.162975], [2.053215, 6.159703, 4.111216], [0.001141, 4.104508, 8.21817], [0.001141, 6.159703, 10.263855], [2.054154, 4.108052, 10.267163], [2.053215, 6.159703, 8.214734], [0.001141, 8.196426, 0.005775], [0.001141, 10.263436, 2.059242], [2.054154, 8.211354, 2.058787], [2.054608, 10.263436, 0.005775], [0.001141, 8.214899, 4.10778], [0.001141, 10.260583, 6.162975], [2.053215, 8.211463, 6.162975], [2.054154, 10.263891, 4.111324], [0.001141, 8.214899, 8.21817], [0.001141, 10.263436, 10.266708], [2.054154, 8.211354, 10.267163], [2.054154, 10.263891, 8.214626], [4.121618, 0.002503, 0.005775], [4.10669, 2.055515, 2.058787], [6.158341, 0.002503, 2.062096], [6.158341, 2.058824, 0.005775], [4.103146, 0.002503, 4.10778], [4.106582, 2.054577, 6.162975], [6.158341, 0.002503, 6.162975], [6.158341, 2.054577, 4.111216], [4.103146, 0.002503, 8.21817], [4.10669, 2.055515, 10.267163], [6.158341, 0.002503, 10.263855], [6.158341, 2.054577, 8.214734], [4.103146, 4.104508, 0.005775], [4.106582, 6.159703, 2.057849], [6.158341, 4.107944, 2.057849], [6.158341, 6.159703, 0.005775], [4.106336, 4.107698, 4.11097], [4.105804, 6.159703, 6.162975], [6.158341, 4.107165, 6.162975], [6.158341, 6.159703, 4.110437], [4.106336, 4.107698, 8.21498], [4.106582, 6.159703, 10.268101], [6.158341, 4.107944, 10.268101], [6.158341, 6.159703, 8.215513], [4.103146, 8.214899, 0.005775], [4.10669, 10.263891, 2.058787], [6.158341, 8.211463, 2.057849], [6.158341, 10.260583, 0.005775], [4.106336, 8.211708, 4.11097], [4.106582, 10.26483, 6.162975], [6.158341, 8.212241, 6.162975], [6.158341, 10.26483, 4.111216], [4.106336, 8.211708, 8.21498], [4.10669, 10.263891, 10.267163], [6.158341, 8.211463, 10.268101], [6.158341, 10.26483, 8.214734], [8.195065, 0.002503, 0.005775], [8.209993, 2.055515, 2.058787], [10.262075, 0.002503, 2.059242], [10.262075, 2.05597, 0.005775], [8.213537, 0.002503, 4.10778], [8.210101, 2.054577, 6.162975], [10.259221, 0.002503, 6.162975], [10.262529, 2.055515, 4.111324], [8.213537, 0.002503, 8.21817], [8.209993, 2.055515, 10.267163], [10.262075, 0.002503, 10.266708], [10.262529, 2.055515, 8.214626], [8.213537, 4.104508, 0.005775], [8.210101, 6.159703, 2.057849], [10.262529, 4.108052, 2.058787], [10.259221, 6.159703, 0.005775], [8.210347, 4.107698, 4.11097], [8.210879, 6.159703, 6.162975], [10.263468, 4.107944, 6.162975], [10.263468, 6.159703, 4.111216], [8.210347, 4.107698, 8.21498], [8.210101, 6.159703, 10.268101], [10.262529, 4.108052, 10.267163], [10.263468, 6.159703, 8.214734], [8.213537, 8.214899, 0.005775], [8.209993, 10.263891, 2.058787], [10.262529, 8.211354, 2.058787], [10.262075, 10.263436, 0.005775], [8.210347, 8.211708, 4.11097], [8.210101, 10.26483, 6.162975], [10.263468, 8.211463, 6.162975], [10.262529, 10.263891, 4.111324], [8.210347, 8.211708, 8.21498], [8.209993, 10.263891, 10.267163], [10.262529, 8.211354, 10.267163], [10.262529, 10.263891, 8.214626]]}, "relaxed_by_dft_angstrom": {"symbols": ["Ge", "Ag", "Ag", "Ag", "Ag", "Ag", "Ag", "Ag", "Ag", "Ag", "Ag", "Ag", "Ag", "Ag", "Ag", "Ag", "Ag", "Ag", "Ag", "Ag", "Ag", "Ag", "Ag", "Ag", "Ag", "Ag", "Ag", "Ag", "Ag", "Ag", "Ag", "Ag", "Ag", "Ag", "Ag", "Ag", "Ag", "Ag", "Ag", "Ag", "Ag", "Ag", "Ag", "Ag", "Ag", "Ag", "Ag", "Ag", "Ag", "Ag", "Ag", "Ag", "Ag", "Ag", "Ag", "Ag", "Ag", "Ag", "Ag", "Ag", "Ag", "Ag", "Ag", "Ag", "Ag", "Ag", "Ag", "Ag", "Ag", "Ag", "Ag", "Ag", "Ag", "Ag", "Ag", "Ag", "Ag", "Ag", "Ag", "Ag", "Ag", "Ag", "Ag", "Ag", "Ag", "Ag", "Ag", "Ag", "Ag", "Ag", "Ag", "Ag", "Ag", "Ag", "Ag", "Ag", "Ag", "Ag", "Ag", "Ag", "Ag", "Ag", "Ag", "Ag", "Ag", "Ag", "Ag", "Ag"], "cell": [[12.3144, 0.0, 0.0], [0.0, 12.3144, 0.0], [0.0, 0.0, 12.3144]], "positions": [[0.001141, 0.002503, 0.005775], [0.001141, 2.05597, 2.059242], [2.054608, 0.002503, 2.059242], [2.054608, 2.05597, 0.005775], [0.001141, 0.002503, 4.126252], [0.001141, 2.058824, 6.162975], [2.057462, 0.002503, 6.162975], [2.054154, 2.055515, 4.111324], [0.001141, 0.002503, 8.199698], [0.001141, 2.05597, 10.266708], [2.054608, 0.002503, 10.266708], [2.054154, 2.055515, 8.214626], [0.001141, 4.12298, 0.005775], [0.001141, 6.159703, 2.062096], [2.054154, 4.108052, 2.058787], [2.057462, 6.159703, 0.005775], [0.001141, 4.104508, 4.10778], [0.001141, 6.159703, 6.162975], [2.053215, 4.107944, 6.162975], [2.053215, 6.159703, 4.111216], [0.001141, 4.104508, 8.21817], [0.001141, 6.159703, 10.263855], [2.054154, 4.108052, 10.267163], [2.053215, 6.159703, 8.214734], [0.001141, 8.196426, 0.005775], [0.001141, 10.263436, 2.059242], [2.054154, 8.211354, 2.058787], [2.054608, 10.263436, 0.005775], [0.001141, 8.214898, 4.10778], [0.001141, 10.260583, 6.162975], [2.053215, 8.211462, 6.162975], [2.054154, 10.263891, 4.111324], [0.001141, 8.214898, 8.21817], [0.001141, 10.263436, 10.266708], [2.054154, 8.211354, 10.267163], [2.054154, 10.263891, 8.214626], [4.121618, 0.002503, 0.005775], [4.10669, 2.055515, 2.058787], [6.158341, 0.002503, 2.062096], [6.158341, 2.058824, 0.005775], [4.103146, 0.002503, 4.10778], [4.106582, 2.054577, 6.162975], [6.158341, 0.002503, 6.162975], [6.158341, 2.054577, 4.111216], [4.103146, 0.002503, 8.21817], [4.10669, 2.055515, 10.267163], [6.158341, 0.002503, 10.263855], [6.158341, 2.054577, 8.214734], [4.103146, 4.104508, 0.005775], [4.106582, 6.159703, 2.057849], [6.158341, 4.107944, 2.057849], [6.158341, 6.159703, 0.005775], [4.106336, 4.107698, 4.11097], [4.105803, 6.159703, 6.162975], [6.158341, 4.107165, 6.162975], [6.158341, 6.159703, 4.110437], [4.106336, 4.107698, 8.21498], [4.106582, 6.159703, 10.268101], [6.158341, 4.107944, 10.268101], [6.158341, 6.159703, 8.215513], [4.103146, 8.214898, 0.005775], [4.10669, 10.263891, 2.058787], [6.158341, 8.211462, 2.057849], [6.158341, 10.260583, 0.005775], [4.106336, 8.211708, 4.11097], [4.106582, 10.264829, 6.162975], [6.158341, 8.212241, 6.162975], [6.158341, 10.264829, 4.111216], [4.106336, 8.211708, 8.21498], [4.10669, 10.263891, 10.267163], [6.158341, 8.211462, 10.268101], [6.158341, 10.264829, 8.214734], [8.195065, 0.002503, 0.005775], [8.209992, 2.055515, 2.058787], [10.262074, 0.002503, 2.059242], [10.262074, 2.05597, 0.005775], [8.213537, 0.002503, 4.10778], [8.210101, 2.054577, 6.162975], [10.259221, 0.002503, 6.162975], [10.262529, 2.055515, 4.111324], [8.213537, 0.002503, 8.21817], [8.209992, 2.055515, 10.267163], [10.262074, 0.002503, 10.266708], [10.262529, 2.055515, 8.214626], [8.213537, 4.104508, 0.005775], [8.210101, 6.159703, 2.057849], [10.262529, 4.108052, 2.058787], [10.259221, 6.159703, 0.005775], [8.210347, 4.107698, 4.11097], [8.210879, 6.159703, 6.162975], [10.263468, 4.107944, 6.162975], [10.263468, 6.159703, 4.111216], [8.210347, 4.107698, 8.21498], [8.210101, 6.159703, 10.268101], [10.262529, 4.108052, 10.267163], [10.263468, 6.159703, 8.214734], [8.213537, 8.214898, 0.005775], [8.209992, 10.263891, 2.058787], [10.262529, 8.211354, 2.058787], [10.262074, 10.263436, 0.005775], [8.210347, 8.211708, 4.11097], [8.210101, 10.264829, 6.162975], [10.263468, 8.211462, 6.162975], [10.262529, 10.263891, 4.111324], [8.210347, 8.211708, 8.21498], [8.209992, 10.263891, 10.267163], [10.262529, 8.211354, 10.267163], [10.262529, 10.263891, 8.214626]]}}, {"cell": "clean Σ5(210) tilt boundary", "dft_version": "0.2.0", "k_mesh": [4, 4, 2], "energy_eV": -669141.2362920506, "stress_GPa": [[1.3057, 0.0132, -0.051], [0.0132, 1.2014, -0.0034], [-0.051, -0.0034, -0.1308]], "total_site_moment_bohr_magnetons": 0.0, "start_made_by": "relaxation in the learned potential PET-OMat", "start_angstrom": {"symbols": ["Ag", "Ag", "Ag", "Ag", "Ag", "Ag", "Ag", "Ag", "Ag", "Ag", "Ag", "Ag", "Ag", "Ag", "Ag", "Ag", "Ag", "Ag", "Ag", "Ag", "Ag", "Ag", "Ag", "Ag", "Ag", "Ag", "Ag", "Ag", "Ag", "Ag", "Ag", "Ag", "Ag", "Ag", "Ag", "Ag", "Ag", "Ag", "Ag", "Ag", "Ag", "Ag", "Ag", "Ag", "Ag", "Ag", "Ag", "Ag", "Ag", "Ag", "Ag", "Ag", "Ag", "Ag", "Ag", "Ag", "Ag", "Ag", "Ag", "Ag", "Ag", "Ag", "Ag", "Ag", "Ag", "Ag", "Ag", "Ag", "Ag", "Ag", "Ag", "Ag", "Ag", "Ag", "Ag", "Ag", "Ag", "Ag", "Ag", "Ag", "Ag", "Ag", "Ag", "Ag", "Ag", "Ag", "Ag", "Ag"], "cell": [[8.2096, 0.0, 0.0], [0.0, 9.178612, 0.0], [-2.086607, -0.99435, 21.018016]], "positions": [[4.089024, 8.256293, 16.627989], [6.142003, 0.903099, 17.234686], [4.088238, 2.681106, 18.264628], [4.086568, -0.025591, 19.234458], [6.138613, 1.785437, 20.091038], [6.138216, -0.969937, 21.029287], [2.067226, 1.858345, 0.949521], [4.119271, 3.669373, 1.806101], [4.117601, 0.962676, 2.775931], [2.063837, 2.740683, 3.805873], [2.064415, -0.023205, 4.41257], [4.09485, 1.889257, 15.314004], [6.152598, 3.696164, 14.006377], [2.047159, 0.931087, 13.394127], [4.10083, 2.707846, 12.372194], [4.102263, 0.012988, 11.399989], [2.05052, 1.821891, 10.520279], [4.103576, 3.630794, 9.64057], [4.10501, 0.935936, 8.668365], [6.158681, 2.712695, 7.646432], [2.053241, -0.052382, 7.034182], [4.11099, 1.754525, 5.726555], [6.141424, 3.666987, 16.627989], [-0.015197, 5.492405, 17.234686], [6.140638, 7.270412, 18.264628], [6.138968, 4.563715, 19.234458], [-0.018587, 6.374743, 20.091038], [-0.018984, 3.619369, 21.029287], [4.119626, 6.447651, 0.949521], [6.171671, 8.258678, 1.806101], [6.170001, 5.551982, 2.775931], [4.116237, 7.329989, 3.805873], [4.116815, 4.566101, 4.41257], [6.14725, 6.478562, 15.314004], [-0.004602, 8.28547, 14.006377], [4.099559, 5.520393, 13.394127], [6.15323, 7.297152, 12.372194], [6.154663, 4.602294, 11.399989], [4.10292, 6.411197, 10.520279], [6.155976, 8.2201, 9.64057], [6.15741, 5.525242, 8.668365], [0.001481, 7.302001, 7.646432], [4.105641, 4.536924, 7.034182], [6.16339, 6.343831, 5.726555], [-0.015776, 8.256293, 16.627989], [2.037203, 0.903099, 17.234686], [-0.016562, 2.681106, 18.264628], [-0.018232, -0.025591, 19.234458], [2.033813, 1.785437, 20.091038], [2.033416, -0.969937, 21.029287], [6.172026, 1.858345, 0.949521], [0.014471, 3.669373, 1.806101], [0.012801, 0.962676, 2.775931], [6.168637, 2.740683, 3.805873], [6.169215, -0.023205, 4.41257], [-0.00995, 1.889257, 15.314004], [2.047798, 3.696164, 14.006377], [6.151959, 0.931087, 13.394127], [-0.00397, 2.707846, 12.372194], [-0.002537, 0.012988, 11.399989], [6.15532, 1.821891, 10.520279], [-0.001224, 3.630794, 9.64057], [0.00021, 0.935936, 8.668365], [2.053881, 2.712695, 7.646432], [6.158041, -0.052382, 7.034182], [0.00619, 1.754525, 5.726555], [2.036624, 3.666987, 16.627989], [4.089603, 5.492405, 17.234686], [2.035838, 7.270412, 18.264628], [2.034168, 4.563715, 19.234458], [4.086213, 6.374743, 20.091038], [4.085816, 3.619369, 21.029287], [0.014826, 6.447651, 0.949521], [2.066871, 8.258678, 1.806101], [2.065201, 5.551982, 2.775931], [0.011437, 7.329989, 3.805873], [0.012015, 4.566101, 4.41257], [2.04245, 6.478562, 15.314004], [4.100198, 8.28547, 14.006377], [-0.005241, 5.520393, 13.394127], [2.04843, 7.297152, 12.372194], [2.049863, 4.602294, 11.399989], [-0.00188, 6.411197, 10.520279], [2.051176, 8.2201, 9.64057], [2.05261, 5.525242, 8.668365], [4.106281, 7.302001, 7.646432], [0.000841, 4.536924, 7.034182], [2.05859, 6.343831, 5.726555]]}, "relaxed_by_dft_angstrom": {"symbols": ["Ag", "Ag", "Ag", "Ag", "Ag", "Ag", "Ag", "Ag", "Ag", "Ag", "Ag", "Ag", "Ag", "Ag", "Ag", "Ag", "Ag", "Ag", "Ag", "Ag", "Ag", "Ag", "Ag", "Ag", "Ag", "Ag", "Ag", "Ag", "Ag", "Ag", "Ag", "Ag", "Ag", "Ag", "Ag", "Ag", "Ag", "Ag", "Ag", "Ag", "Ag", "Ag", "Ag", "Ag", "Ag", "Ag", "Ag", "Ag", "Ag", "Ag", "Ag", "Ag", "Ag", "Ag", "Ag", "Ag", "Ag", "Ag", "Ag", "Ag", "Ag", "Ag", "Ag", "Ag", "Ag", "Ag", "Ag", "Ag", "Ag", "Ag", "Ag", "Ag", "Ag", "Ag", "Ag", "Ag", "Ag", "Ag", "Ag", "Ag", "Ag", "Ag", "Ag", "Ag", "Ag", "Ag", "Ag", "Ag"], "cell": [[8.2096, 0.0, 0.0], [0.0, 9.178612, 0.0], [-2.086607, -0.99435, 21.018016]], "positions": [[4.089024, 8.256293, 16.627989], [6.142003, 0.903099, 17.234686], [4.088238, 2.681106, 18.264628], [4.086568, -0.025591, 19.234458], [6.138613, 1.785437, 20.091038], [6.138216, -0.969937, 21.029287], [2.067226, 1.858345, 0.949521], [4.119271, 3.669373, 1.806101], [4.117601, 0.962676, 2.775931], [2.063837, 2.740683, 3.805873], [2.064415, -0.023205, 4.41257], [4.09485, 1.889257, 15.314004], [6.152598, 3.696164, 14.006377], [2.047159, 0.931087, 13.394127], [4.10083, 2.707846, 12.372194], [4.102263, 0.012988, 11.399989], [2.05052, 1.821891, 10.520279], [4.103576, 3.630794, 9.64057], [4.10501, 0.935936, 8.668365], [6.158681, 2.712695, 7.646432], [2.053241, -0.052382, 7.034182], [4.11099, 1.754525, 5.726555], [6.141424, 3.666987, 16.627989], [-0.015197, 5.492405, 17.234686], [6.140638, 7.270412, 18.264628], [6.138968, 4.563715, 19.234458], [-0.018587, 6.374743, 20.091038], [-0.018984, 3.619369, 21.029287], [4.119626, 6.447651, 0.949521], [6.171671, 8.258679, 1.806101], [6.170001, 5.551982, 2.775931], [4.116237, 7.329989, 3.805873], [4.116815, 4.566101, 4.41257], [6.14725, 6.478563, 15.314004], [-0.004602, 8.28547, 14.006377], [4.099559, 5.520393, 13.394127], [6.15323, 7.297152, 12.372194], [6.154663, 4.602294, 11.399989], [4.10292, 6.411197, 10.520279], [6.155976, 8.2201, 9.64057], [6.15741, 5.525242, 8.668365], [0.001481, 7.302001, 7.646432], [4.105641, 4.536924, 7.034182], [6.16339, 6.343831, 5.726555], [-0.015776, 8.256293, 16.627989], [2.037203, 0.903099, 17.234686], [-0.016562, 2.681106, 18.264628], [-0.018232, -0.025591, 19.234458], [2.033813, 1.785437, 20.091038], [2.033416, -0.969937, 21.029287], [6.172026, 1.858345, 0.949521], [0.014471, 3.669373, 1.806101], [0.012801, 0.962676, 2.775931], [6.168637, 2.740683, 3.805873], [6.169215, -0.023205, 4.41257], [-0.00995, 1.889257, 15.314004], [2.047798, 3.696164, 14.006377], [6.151959, 0.931087, 13.394127], [-0.00397, 2.707846, 12.372194], [-0.002537, 0.012988, 11.399989], [6.15532, 1.821891, 10.520279], [-0.001224, 3.630794, 9.64057], [0.00021, 0.935936, 8.668365], [2.053881, 2.712695, 7.646432], [6.158041, -0.052382, 7.034182], [0.00619, 1.754525, 5.726555], [2.036624, 3.666987, 16.627989], [4.089603, 5.492405, 17.234686], [2.035838, 7.270412, 18.264628], [2.034168, 4.563715, 19.234458], [4.086213, 6.374743, 20.091038], [4.085816, 3.619369, 21.029287], [0.014826, 6.447651, 0.949521], [2.066871, 8.258679, 1.806101], [2.065201, 5.551982, 2.775931], [0.011437, 7.329989, 3.805873], [0.012015, 4.566101, 4.41257], [2.04245, 6.478563, 15.314004], [4.100198, 8.28547, 14.006377], [-0.005241, 5.520393, 13.394127], [2.04843, 7.297152, 12.372194], [2.049863, 4.602294, 11.399989], [-0.00188, 6.411197, 10.520279], [2.051176, 8.2201, 9.64057], [2.05261, 5.525242, 8.668365], [4.106281, 7.302001, 7.646432], [0.000841, 4.536924, 7.034182], [2.05859, 6.343831, 5.726555]]}}, {"cell": "Σ5(210) tilt boundary with one Ge", "site": "in place of one Ag, 0.2 Å from site 1, with like sites only 2.62 Å apart, 9 neighbours at 2.53–2.99 Å and the next at 3.51", "energy_from_the_grain_eV": -0.431, "k_mesh": [4, 4, 2], "energy_eV": -665840.1207435068, "stress_GPa": [[1.3751, 0.0126, -0.0388], [0.0126, 1.2618, 0.1093], [-0.0388, 0.1093, 0.2112]], "total_site_moment_bohr_magnetons": 0.0, "start_made_by": "relaxation in the learned potential PET-OMat", "start_angstrom": {"symbols": ["Ag", "Ag", "Ag", "Ag", "Ag", "Ag", "Ag", "Ag", "Ag", "Ag", "Ag", "Ag", "Ag", "Ag", "Ag", "Ag", "Ag", "Ag", "Ag", "Ag", "Ag", "Ag", "Ag", "Ag", "Ag", "Ag", "Ag", "Ag", "Ag", "Ag", "Ag", "Ag", "Ag", "Ag", "Ag", "Ag", "Ag", "Ag", "Ag", "Ag", "Ag", "Ag", "Ag", "Ag", "Ge", "Ag", "Ag", "Ag", "Ag", "Ag", "Ag", "Ag", "Ag", "Ag", "Ag", "Ag", "Ag", "Ag", "Ag", "Ag", "Ag", "Ag", "Ag", "Ag", "Ag", "Ag", "Ag", "Ag", "Ag", "Ag", "Ag", "Ag", "Ag", "Ag", "Ag", "Ag", "Ag", "Ag", "Ag", "Ag", "Ag", "Ag", "Ag", "Ag", "Ag", "Ag", "Ag", "Ag"], "cell": [[8.2096, 0.0, 0.0], [0.0, 9.178612, 0.0], [-2.086607, -0.99435, 21.018016]], "positions": [[4.08979, 8.227334, 16.639177], [6.234971, 0.808268, 17.12112], [4.08955, 2.549765, 18.237532], [4.087674, -0.09548, 19.242173], [6.141282, 1.720757, 20.06793], [6.144462, -1.024943, 21.035591], [2.068264, 1.804332, 0.926094], [4.119419, 3.618758, 1.800231], [4.117125, 0.918187, 2.781234], [2.065026, 2.697661, 3.789888], [2.066724, -0.061895, 4.429868], [4.094794, 1.884866, 15.317359], [6.131079, 3.786887, 14.009577], [2.040948, 1.011477, 13.410733], [4.099812, 2.775847, 12.372786], [4.101086, 0.08184, 11.416145], [2.040679, 1.890381, 10.538537], [4.101758, 3.700599, 9.650505], [4.102893, 0.995187, 8.68986], [6.157995, 2.770577, 7.66064], [2.047064, 0.006585, 7.055797], [4.110795, 1.765726, 5.736861], [6.109168, 3.600735, 16.631562], [-0.015232, 5.402361, 17.201973], [6.145388, 7.211855, 18.262089], [6.127883, 4.500864, 19.235199], [-0.016772, 6.308604, 20.100847], [-0.017753, 3.55911, 21.023653], [4.123993, 6.395437, 0.943064], [6.172494, 8.213543, 1.816819], [6.171996, 5.504095, 2.766069], [4.117709, 7.288102, 3.796646], [4.120602, 4.524966, 4.413258], [6.095246, 6.46852, 15.316727], [-0.005178, 8.401365, 14.212647], [4.098434, 5.608316, 13.371109], [6.186445, 7.385058, 12.42008], [6.151584, 4.688558, 11.406361], [4.101745, 6.49686, 10.536686], [6.166719, 8.28963, 9.672277], [6.153893, 5.59333, 8.675474], [-0.000641, 7.358462, 7.651262], [4.102575, 4.594884, 7.038832], [6.161474, 6.353531, 5.727085], [-0.014399, 8.06158, 16.715996], [1.946305, 0.807923, 17.121352], [-0.015205, 2.654754, 18.262922], [-0.016276, -0.078146, 19.200736], [2.034745, 1.721091, 20.067741], [2.02972, -1.025117, 21.035819], [6.173162, 1.80551, 0.944751], [0.017123, 3.619019, 1.799901], [0.016363, 0.918282, 2.781788], [6.170273, 2.697503, 3.792304], [6.17075, -0.061267, 4.429532], [-0.010785, 2.074556, 15.264422], [2.066985, 3.78603, 14.010985], [6.155714, 1.011193, 13.411555], [-0.004949, 2.803067, 12.377871], [-0.004965, 0.072106, 11.501631], [6.162177, 1.891033, 10.539105], [-0.002228, 3.702348, 9.648484], [-0.001909, 0.98896, 8.708541], [2.050166, 2.770355, 7.658289], [6.159296, 0.005684, 7.055816], [0.006368, 1.767756, 5.738352], [2.07088, 3.60201, 16.63296], [4.089917, 5.442351, 17.256113], [2.033509, 7.21203, 18.26112], [2.048488, 4.501232, 19.234915], [4.088101, 6.3252, 20.089559], [4.087159, 3.550942, 21.015633], [0.013223, 6.395836, 0.943467], [2.067868, 8.212702, 1.816948], [2.067501, 5.504468, 2.770932], [0.012698, 7.288547, 3.796802], [0.012753, 4.525269, 4.411282], [2.093072, 6.467295, 15.31601], [4.098127, 8.36318, 14.017929], [-0.00644, 5.607068, 13.419938], [2.012128, 7.384591, 12.419418], [2.050169, 4.687872, 11.406641], [-0.003219, 6.482858, 10.53452], [2.03713, 8.289575, 9.672276], [2.051573, 5.59355, 8.675331], [4.103262, 7.363793, 7.656919], [-0.002406, 4.593359, 7.036268], [2.05935, 6.352426, 5.727619]]}, "relaxed_by_dft_angstrom": {"symbols": ["Ag", "Ag", "Ag", "Ag", "Ag", "Ag", "Ag", "Ag", "Ag", "Ag", "Ag", "Ag", "Ag", "Ag", "Ag", "Ag", "Ag", "Ag", "Ag", "Ag", "Ag", "Ag", "Ag", "Ag", "Ag", "Ag", "Ag", "Ag", "Ag", "Ag", "Ag", "Ag", "Ag", "Ag", "Ag", "Ag", "Ag", "Ag", "Ag", "Ag", "Ag", "Ag", "Ag", "Ag", "Ge", "Ag", "Ag", "Ag", "Ag", "Ag", "Ag", "Ag", "Ag", "Ag", "Ag", "Ag", "Ag", "Ag", "Ag", "Ag", "Ag", "Ag", "Ag", "Ag", "Ag", "Ag", "Ag", "Ag", "Ag", "Ag", "Ag", "Ag", "Ag", "Ag", "Ag", "Ag", "Ag", "Ag", "Ag", "Ag", "Ag", "Ag", "Ag", "Ag", "Ag", "Ag", "Ag", "Ag"], "cell": [[8.2096, 0.0, 0.0], [0.0, 9.178612, 0.0], [-2.086607, -0.99435, 21.018016]], "positions": [[4.08979, 8.227334, 16.639177], [6.234971, 0.808268, 17.12112], [4.08955, 2.549765, 18.237532], [4.087674, -0.09548, 19.242173], [6.141282, 1.720757, 20.06793], [6.144462, -1.024943, 21.035591], [2.068264, 1.804332, 0.926094], [4.119419, 3.618758, 1.800231], [4.117125, 0.918187, 2.781234], [2.065026, 2.697661, 3.789888], [2.066724, -0.061895, 4.429868], [4.094794, 1.884866, 15.317359], [6.131079, 3.786887, 14.009577], [2.040948, 1.011477, 13.410733], [4.099812, 2.775847, 12.372786], [4.101086, 0.08184, 11.416145], [2.040679, 1.890381, 10.538537], [4.101758, 3.700599, 9.650505], [4.102893, 0.995187, 8.68986], [6.157995, 2.770577, 7.66064], [2.047064, 0.006585, 7.055797], [4.110795, 1.765726, 5.736861], [6.109168, 3.600735, 16.631562], [-0.015232, 5.402361, 17.201973], [6.145388, 7.211855, 18.262089], [6.127883, 4.500864, 19.235199], [-0.016772, 6.308604, 20.100847], [-0.017753, 3.55911, 21.023653], [4.123993, 6.395437, 0.943064], [6.172494, 8.213543, 1.816819], [6.171996, 5.504095, 2.766069], [4.117709, 7.288102, 3.796646], [4.120602, 4.524966, 4.413258], [6.095246, 6.46852, 15.316727], [-0.005178, 8.401365, 14.212647], [4.098434, 5.608316, 13.371109], [6.186445, 7.385058, 12.42008], [6.151584, 4.688558, 11.406361], [4.101745, 6.49686, 10.536686], [6.166719, 8.28963, 9.672277], [6.153893, 5.59333, 8.675474], [-0.000641, 7.358462, 7.651262], [4.102575, 4.594884, 7.038832], [6.161474, 6.353531, 5.727085], [-0.014399, 8.06158, 16.715996], [1.946305, 0.807923, 17.121352], [-0.015205, 2.654754, 18.262922], [-0.016276, -0.078146, 19.200736], [2.034745, 1.721091, 20.067741], [2.02972, -1.025117, 21.035819], [6.173162, 1.80551, 0.944751], [0.017123, 3.619019, 1.799901], [0.016363, 0.918282, 2.781788], [6.170273, 2.697503, 3.792304], [6.17075, -0.061267, 4.429532], [-0.010785, 2.074556, 15.264422], [2.066985, 3.78603, 14.010985], [6.155714, 1.011193, 13.411555], [-0.004949, 2.803067, 12.377871], [-0.004965, 0.072106, 11.501631], [6.162177, 1.891033, 10.539105], [-0.002228, 3.702348, 9.648484], [-0.001909, 0.98896, 8.708541], [2.050166, 2.770355, 7.658289], [6.159296, 0.005684, 7.055816], [0.006368, 1.767756, 5.738352], [2.07088, 3.60201, 16.63296], [4.089917, 5.442351, 17.256113], [2.033509, 7.21203, 18.26112], [2.048488, 4.501232, 19.234915], [4.088101, 6.3252, 20.089559], [4.087159, 3.550942, 21.015633], [0.013223, 6.395836, 0.943467], [2.067868, 8.212702, 1.816948], [2.067501, 5.504468, 2.770932], [0.012698, 7.288547, 3.796802], [0.012753, 4.525269, 4.411282], [2.093072, 6.467295, 15.31601], [4.098127, 8.36318, 14.017929], [-0.00644, 5.607068, 13.419938], [2.012128, 7.384591, 12.419418], [2.050169, 4.687872, 11.406641], [-0.003219, 6.482858, 10.53452], [2.03713, 8.289575, 9.672276], [2.051573, 5.59355, 8.675331], [4.103262, 7.363793, 7.656919], [-0.002406, 4.593359, 7.036268], [2.05935, 6.352426, 5.727619]]}}, {"cell": "Σ5(210) tilt boundary with one Ge", "site": "interstitial, 11 neighbours at 2.54–3.45 Å and the next at 4.07", "energy_from_the_grain_eV": -0.346, "k_mesh": [4, 4, 2], "energy_eV": -673443.9402124875, "stress_GPa": [[0.4492, 0.0088, -0.0414], [0.0088, 0.3218, -0.0248], [-0.0414, -0.0248, -1.0696]], "total_site_moment_bohr_magnetons": 0.0, "start_made_by": "relaxation in the learned potential PET-OMat", "start_angstrom": {"symbols": ["Ag", "Ag", "Ag", "Ag", "Ag", "Ag", "Ag", "Ag", "Ag", "Ag", "Ag", "Ag", "Ag", "Ag", "Ag", "Ag", "Ag", "Ag", "Ag", "Ag", "Ag", "Ag", "Ag", "Ag", "Ag", "Ag", "Ag", "Ag", "Ag", "Ag", "Ag", "Ag", "Ag", "Ag", "Ag", "Ag", "Ag", "Ag", "Ag", "Ag", "Ag", "Ag", "Ag", "Ag", "Ag", "Ag", "Ag", "Ag", "Ag", "Ag", "Ag", "Ag", "Ag", "Ag", "Ag", "Ag", "Ag", "Ag", "Ag", "Ag", "Ag", "Ag", "Ag", "Ag", "Ag", "Ag", "Ag", "Ag", "Ag", "Ag", "Ag", "Ag", "Ag", "Ag", "Ag", "Ag", "Ag", "Ag", "Ag", "Ag", "Ag", "Ag", "Ag", "Ag", "Ag", "Ag", "Ag", "Ag", "Ge"], "cell": [[8.2096, 0.0, 0.0], [0.0, 9.178612, 0.0], [-2.086607, -0.99435, 21.018016]], "positions": [[4.175158, 8.202942, 16.672431], [6.143698, 0.905728, 17.313755], [4.110336, 2.696443, 18.336207], [4.119684, -0.03861, 19.301952], [6.142146, 1.790283, 20.156258], [6.142648, -0.974237, 21.082983], [2.066766, 1.873632, 1.000338], [4.121714, 3.693682, 1.856977], [4.118251, 0.984466, 2.78723], [2.067889, 2.770567, 3.842756], [2.071986, 0.001479, 4.41885], [4.112729, 1.905539, 15.311902], [6.15534, 3.667225, 14.015174], [2.051316, 0.980636, 13.067085], [4.12538, 2.733064, 12.314894], [4.137321, 0.009252, 11.337331], [2.052159, 1.853294, 10.407857], [4.11065, 3.64809, 9.610165], [4.113441, 0.954588, 8.623458], [6.15945, 2.733772, 7.602668], [2.0528, -0.041087, 7.03251], [4.115024, 1.767752, 5.714657], [6.144238, 3.62564, 16.638443], [-0.025687, 5.444454, 17.281592], [6.144791, 7.238483, 18.325547], [6.143299, 4.550107, 19.269294], [-0.008062, 6.366728, 20.116269], [-0.018576, 3.63617, 21.081446], [4.12219, 6.459128, 0.971882], [6.166087, 8.26989, 1.816657], [6.173701, 5.582602, 2.803304], [4.119076, 7.357409, 3.825024], [4.11999, 4.601947, 4.431584], [6.14857, 6.407922, 15.321704], [-0.108323, 8.245096, 13.966672], [4.110189, 5.481165, 13.370306], [6.152641, 7.265795, 12.31271], [6.156385, 4.593891, 11.383837], [4.092533, 6.408089, 10.510295], [6.15686, 8.213357, 9.595449], [6.15935, 5.537477, 8.664926], [0.005341, 7.319246, 7.643448], [4.108346, 4.565308, 7.036086], [6.166762, 6.368107, 5.734017], [-0.096657, 8.205063, 16.669559], [2.038091, 0.944285, 17.55242], [-0.033063, 2.697018, 18.33621], [-0.04408, -0.038258, 19.300598], [2.037696, 1.808044, 20.199484], [2.035965, -0.959665, 21.046853], [6.178752, 1.872762, 1.001563], [0.017705, 3.688998, 1.842154], [0.019637, 0.983923, 2.800288], [6.171203, 2.77252, 3.836886], [6.169149, 0.003729, 4.402375], [-0.024461, 1.904494, 15.314117], [2.048078, 3.654754, 13.999388], [6.153478, 0.951655, 13.31535], [-0.024265, 2.732118, 12.313508], [-0.034661, 0.009051, 11.337434], [6.156924, 1.835523, 10.454755], [-0.005717, 3.648819, 9.606571], [-0.006749, 0.953992, 8.625036], [2.054377, 2.736754, 7.592115], [6.15862, -0.043119, 7.010657], [0.005782, 1.765753, 5.717072], [2.039254, 3.627931, 16.645435], [4.105451, 5.443352, 17.282828], [2.038252, 7.241919, 18.297434], [2.037972, 4.547888, 19.259122], [4.083614, 6.366568, 20.113726], [4.092568, 3.636504, 21.08208], [0.018295, 6.46322, 0.975724], [2.078247, 8.271588, 1.823837], [2.068422, 5.581277, 2.80231], [0.015464, 7.361335, 3.82319], [0.016013, 4.599441, 4.421955], [2.044282, 6.248924, 15.329838], [4.204812, 8.248429, 13.970135], [-0.012913, 5.48104, 13.368428], [2.051368, 7.277482, 12.360837], [2.050709, 4.592619, 11.391523], [0.010331, 6.409014, 10.512079], [2.052544, 8.232227, 9.634956], [2.051885, 5.53703, 8.662516], [4.103362, 7.319297, 7.641821], [-0.00151, 4.565123, 7.028687], [2.058821, 6.366369, 5.733764], [2.043914, -0.215631, 15.302143]]}, "relaxed_by_dft_angstrom": {"symbols": ["Ag", "Ag", "Ag", "Ag", "Ag", "Ag", "Ag", "Ag", "Ag", "Ag", "Ag", "Ag", "Ag", "Ag", "Ag", "Ag", "Ag", "Ag", "Ag", "Ag", "Ag", "Ag", "Ag", "Ag", "Ag", "Ag", "Ag", "Ag", "Ag", "Ag", "Ag", "Ag", "Ag", "Ag", "Ag", "Ag", "Ag", "Ag", "Ag", "Ag", "Ag", "Ag", "Ag", "Ag", "Ag", "Ag", "Ag", "Ag", "Ag", "Ag", "Ag", "Ag", "Ag", "Ag", "Ag", "Ag", "Ag", "Ag", "Ag", "Ag", "Ag", "Ag", "Ag", "Ag", "Ag", "Ag", "Ag", "Ag", "Ag", "Ag", "Ag", "Ag", "Ag", "Ag", "Ag", "Ag", "Ag", "Ag", "Ag", "Ag", "Ag", "Ag", "Ag", "Ag", "Ag", "Ag", "Ag", "Ag", "Ge"], "cell": [[8.2096, 0.0, 0.0], [0.0, 9.178612, 0.0], [-2.086607, -0.99435, 21.018016]], "positions": [[4.182154, 8.19878, 16.671504], [6.144434, 0.905323, 17.310609], [4.110093, 2.694412, 18.336399], [4.114454, -0.043805, 19.299545], [6.142606, 1.785919, 20.156438], [6.14195, -0.974135, 21.082996], [2.065266, 1.873943, 1.005567], [4.120976, 3.692694, 1.857666], [4.116874, 0.990499, 2.793839], [2.068651, 2.778601, 3.85997], [2.070129, 0.003838, 4.42094], [4.12211, 1.900281, 15.311736], [6.153549, 3.672449, 14.016496], [2.049675, 0.979944, 13.064279], [4.125238, 2.73302, 12.311598], [4.132306, 0.007011, 11.338678], [2.052081, 1.850078, 10.401248], [4.107191, 3.646272, 9.607143], [4.114121, 0.955152, 8.619688], [6.159557, 2.73834, 7.587762], [2.0559, -0.037913, 7.028764], [4.116668, 1.776688, 5.713626], [6.14418, 3.631467, 16.637256], [-0.018282, 5.442632, 17.274107], [6.145364, 7.231912, 18.327738], [6.142415, 4.545641, 19.273372], [-0.005811, 6.363785, 20.116339], [-0.017402, 3.633661, 21.083764], [4.121812, 6.45811, 0.973808], [6.167002, 8.270563, 1.819409], [6.173973, 5.58597, 2.807972], [4.119091, 7.367775, 3.832505], [4.118239, 4.610058, 4.432165], [6.149179, 6.387882, 15.322342], [-0.118935, 8.241166, 13.970938], [4.104448, 5.479599, 13.372482], [6.153339, 7.260338, 12.308539], [6.156502, 4.591389, 11.377781], [4.090992, 6.405341, 10.50986], [6.155207, 8.21207, 9.59887], [6.157718, 5.537547, 8.660467], [0.006504, 7.326695, 7.634827], [4.107079, 4.569554, 7.03076], [6.166121, 6.380798, 5.733289], [-0.101181, 8.202283, 16.669434], [2.038417, 0.941435, 17.55217], [-0.032747, 2.695794, 18.333919], [-0.03888, -0.043099, 19.299588], [2.036073, 1.803018, 20.200633], [2.035934, -0.95993, 21.051866], [6.178628, 1.872176, 1.007001], [0.018121, 3.689074, 1.845332], [0.020568, 0.990168, 2.806574], [6.169862, 2.782964, 3.851618], [6.170352, 0.011375, 4.407223], [-0.033878, 1.902648, 15.31473], [2.050337, 3.646222, 14.003175], [6.154629, 0.955073, 13.313935], [-0.024825, 2.734288, 12.310801], [-0.030198, 0.007191, 11.338257], [6.156228, 1.832086, 10.449122], [-0.002872, 3.64601, 9.604492], [-0.007885, 0.953994, 8.61838], [2.05461, 2.741945, 7.577226], [6.15536, -0.041607, 7.009591], [0.005842, 1.774416, 5.714799], [2.041001, 3.619063, 16.643131], [4.098999, 5.441954, 17.280015], [2.038277, 7.240648, 18.293159], [2.03736, 4.545386, 19.259768], [4.082187, 6.363338, 20.116076], [4.089921, 3.63213, 21.084908], [0.018095, 6.461579, 0.979508], [2.077562, 8.273646, 1.822645], [2.068282, 5.586636, 2.806377], [0.015425, 7.370428, 3.829938], [0.016928, 4.606806, 4.425635], [2.045838, 6.220928, 15.329286], [4.216982, 8.243824, 13.97204], [-0.005952, 5.478342, 13.370459], [2.050726, 7.282126, 12.367139], [2.050277, 4.593748, 11.39137], [0.011131, 6.405665, 10.508536], [2.053326, 8.230282, 9.636389], [2.052587, 5.53792, 8.66128], [4.101315, 7.324073, 7.63532], [-0.000742, 4.571479, 7.026439], [2.060679, 6.382723, 5.733898], [2.045126, -0.223925, 15.298427]]}}, {"cell": "Σ5(210) tilt boundary with one Ge", "site": "in place of one Ag, 0.1 Å from site 2, 11 neighbours at 2.72–3.15 Å and the next at 3.74", "energy_from_the_grain_eV": -0.049, "k_mesh": [4, 4, 2], "energy_eV": -665839.7444399721, "stress_GPa": [[1.267, 0.0093, -0.0297], [0.0093, 1.2919, -0.0172], [-0.0297, -0.0172, -0.0608]], "total_site_moment_bohr_magnetons": 0.0, "start_made_by": "relaxation in the learned potential PET-OMat", "start_angstrom": {"symbols": ["Ag", "Ag", "Ag", "Ag", "Ag", "Ag", "Ag", "Ag", "Ag", "Ag", "Ag", "Ag", "Ag", "Ag", "Ag", "Ag", "Ag", "Ag", "Ag", "Ag", "Ag", "Ag", "Ag", "Ag", "Ag", "Ag", "Ag", "Ag", "Ag", "Ag", "Ag", "Ag", "Ag", "Ag", "Ag", "Ag", "Ag", "Ag", "Ag", "Ag", "Ag", "Ag", "Ag", "Ag", "Ag", "Ag", "Ag", "Ag", "Ag", "Ag", "Ag", "Ag", "Ag", "Ag", "Ag", "Ag", "Ag", "Ge", "Ag", "Ag", "Ag", "Ag", "Ag", "Ag", "Ag", "Ag", "Ag", "Ag", "Ag", "Ag", "Ag", "Ag", "Ag", "Ag", "Ag", "Ag", "Ag", "Ag", "Ag", "Ag", "Ag", "Ag", "Ag", "Ag", "Ag", "Ag", "Ag", "Ag"], "cell": [[8.2096, 0.0, 0.0], [0.0, 9.178612, 0.0], [-2.086607, -0.99435, 21.018016]], "positions": [[4.08405, 8.252866, 16.617276], [6.142522, 0.894694, 17.250277], [4.088587, 2.688459, 18.284843], [4.087915, -0.027053, 19.231438], [6.140393, 1.785554, 20.095845], [6.13979, -0.968297, 21.025688], [2.067634, 1.860437, 0.950099], [4.119709, 3.673804, 1.814386], [4.118826, 0.965582, 2.774417], [2.065634, 2.746474, 3.806863], [2.065709, -0.016573, 4.411072], [4.072528, 1.904052, 15.356551], [6.1539, 3.727997, 14.01286], [2.047245, 0.923276, 13.415896], [4.103667, 2.698719, 12.382458], [4.089847, 0.004694, 11.368875], [2.049796, 1.822084, 10.526319], [4.096546, 3.623458, 9.649033], [4.102556, 0.934694, 8.660506], [6.156937, 2.706732, 7.654519], [2.051135, -0.060277, 7.031886], [4.111416, 1.754921, 5.726009], [6.141383, 3.663255, 16.641133], [-0.008316, 5.48968, 17.228048], [6.141178, 7.265134, 18.260894], [6.140231, 4.566431, 19.24254], [-0.017922, 6.376082, 20.090923], [-0.017467, 3.624228, 21.039726], [4.120116, 6.453439, 0.956923], [6.172788, 8.262646, 1.804721], [6.171061, 5.558567, 2.783735], [4.117087, 7.335359, 3.8115], [4.118485, 4.571677, 4.419363], [6.148972, 6.452755, 15.323797], [-0.100915, 8.353649, 13.98872], [4.086628, 5.547782, 13.41324], [6.152191, 7.256038, 12.334379], [6.154548, 4.587959, 11.395527], [4.087672, 6.401818, 10.529971], [6.154575, 8.206975, 9.626621], [6.156137, 5.513685, 8.678525], [-0.00154, 7.294138, 7.649563], [4.104909, 4.528792, 7.041132], [6.163141, 6.340344, 5.733538], [-0.010763, 8.251612, 16.616681], [2.037084, 0.899691, 17.25459], [-0.015803, 2.688087, 18.283968], [-0.01615, -0.027325, 19.230354], [2.035063, 1.787191, 20.102394], [2.034244, -0.968375, 21.025988], [6.173558, 1.861205, 0.950072], [0.014862, 3.672992, 1.811346], [0.014656, 0.966025, 2.774666], [6.169396, 2.745804, 3.806859], [6.17087, -0.017565, 4.408431], [0.008821, 1.90472, 15.356283], [2.045444, 3.701922, 14.017948], [6.147824, 1.016256, 13.591541], [-0.007256, 2.696166, 12.381768], [0.009474, 0.00351, 11.367208], [6.154554, 1.810349, 10.528275], [0.00356, 3.623026, 9.647574], [-0.000436, 0.933817, 8.660698], [2.051523, 2.706495, 7.644912], [6.155355, -0.056353, 7.028858], [0.00368, 1.753553, 5.726017], [2.037152, 3.660814, 16.639705], [4.084337, 5.490134, 17.224903], [2.036714, 7.266933, 18.262795], [2.036291, 4.569144, 19.243731], [4.088231, 6.376708, 20.090691], [4.086898, 3.62441, 21.040759], [0.015532, 6.452392, 0.955139], [2.066989, 8.262817, 1.806209], [2.066179, 5.557482, 2.782847], [0.013051, 7.334673, 3.811646], [0.01288, 4.570268, 4.418229], [2.04087, 6.539529, 15.300388], [4.194518, 8.350115, 13.99008], [0.006741, 5.55009, 13.410111], [2.048111, 7.328314, 12.415069], [2.048693, 4.602302, 11.419018], [0.011037, 6.402268, 10.529237], [2.051252, 8.206392, 9.633379], [2.050876, 5.513238, 8.676066], [4.105594, 7.293161, 7.649712], [-0.002381, 4.530126, 7.040418], [2.057833, 6.340445, 5.731652]]}, "relaxed_by_dft_angstrom": {"symbols": ["Ag", "Ag", "Ag", "Ag", "Ag", "Ag", "Ag", "Ag", "Ag", "Ag", "Ag", "Ag", "Ag", "Ag", "Ag", "Ag", "Ag", "Ag", "Ag", "Ag", "Ag", "Ag", "Ag", "Ag", "Ag", "Ag", "Ag", "Ag", "Ag", "Ag", "Ag", "Ag", "Ag", "Ag", "Ag", "Ag", "Ag", "Ag", "Ag", "Ag", "Ag", "Ag", "Ag", "Ag", "Ag", "Ag", "Ag", "Ag", "Ag", "Ag", "Ag", "Ag", "Ag", "Ag", "Ag", "Ag", "Ag", "Ge", "Ag", "Ag", "Ag", "Ag", "Ag", "Ag", "Ag", "Ag", "Ag", "Ag", "Ag", "Ag", "Ag", "Ag", "Ag", "Ag", "Ag", "Ag", "Ag", "Ag", "Ag", "Ag", "Ag", "Ag", "Ag", "Ag", "Ag", "Ag", "Ag", "Ag"], "cell": [[8.2096, 0.0, 0.0], [0.0, 9.178612, 0.0], [-2.086607, -0.99435, 21.018016]], "positions": [[4.082653, 8.241697, 16.624782], [6.142043, 0.886959, 17.246054], [4.090452, 2.681303, 18.27461], [4.088001, -0.028051, 19.233572], [6.139103, 1.784638, 20.093917], [6.138674, -0.968344, 21.030489], [2.066457, 1.863686, 0.953907], [4.120206, 3.675351, 1.813182], [4.119756, 0.972289, 2.779576], [2.063711, 2.752787, 3.814564], [2.064704, -0.008245, 4.416111], [4.084336, 1.894166, 15.350608], [6.152331, 3.713992, 14.015024], [2.046964, 0.918698, 13.422427], [4.100561, 2.703568, 12.37648], [4.093686, 0.002973, 11.373712], [2.049022, 1.816874, 10.530116], [4.098083, 3.622212, 9.646139], [4.102223, 0.935331, 8.662359], [6.157476, 2.709453, 7.656555], [2.050182, -0.057697, 7.032421], [4.113811, 1.768838, 5.726206], [6.141504, 3.669082, 16.640702], [-0.004171, 5.479937, 17.22689], [6.141151, 7.260361, 18.260339], [6.139189, 4.56288, 19.246715], [-0.018271, 6.373331, 20.093295], [-0.017018, 3.621937, 21.038363], [4.120424, 6.452469, 0.960084], [6.171548, 8.266712, 1.80614], [6.170613, 5.562454, 2.787847], [4.116386, 7.344598, 3.818288], [4.117643, 4.577183, 4.421372], [6.14658, 6.422611, 15.327277], [-0.106615, 8.352157, 14.003449], [4.092647, 5.544943, 13.419952], [6.15257, 7.261452, 12.340653], [6.153573, 4.594813, 11.395469], [4.089248, 6.401623, 10.531017], [6.155283, 8.204646, 9.63038], [6.156224, 5.513895, 8.676456], [-0.002332, 7.298301, 7.640149], [4.109988, 4.532194, 7.037203], [6.164069, 6.364519, 5.731557], [-0.007961, 8.239568, 16.625499], [2.038116, 0.890284, 17.23963], [-0.017986, 2.682823, 18.274633], [-0.017285, -0.028289, 19.232945], [2.035183, 1.783304, 20.096612], [2.034658, -0.965935, 21.031555], [6.173563, 1.863506, 0.955853], [0.01436, 3.675845, 1.809288], [0.01301, 0.971412, 2.780579], [6.17085, 2.753746, 3.814219], [6.170966, -0.013539, 4.414295], [-0.00082, 1.892007, 15.35093], [2.047905, 3.699199, 14.012822], [6.152196, 1.013264, 13.504921], [-0.004858, 2.70334, 12.377648], [0.003709, 0.003184, 11.375979], [6.153986, 1.808722, 10.532016], [0.002406, 3.622438, 9.64547], [-0.000112, 0.934478, 8.664572], [2.051385, 2.71004, 7.636189], [6.157169, -0.05084, 7.028308], [0.003955, 1.770285, 5.725477], [2.037654, 3.653733, 16.628441], [4.078858, 5.48119, 17.225743], [2.036899, 7.26239, 18.270222], [2.035616, 4.561433, 19.239623], [4.089004, 6.374025, 20.09308], [4.084796, 3.622719, 21.037301], [0.014519, 6.452105, 0.960542], [2.068072, 8.266825, 1.806067], [2.066754, 5.560458, 2.784971], [0.013758, 7.343143, 3.81522], [0.012876, 4.575159, 4.418642], [2.041703, 6.529262, 15.299537], [4.202222, 8.354806, 14.002959], [0.001802, 5.544101, 13.416997], [2.048036, 7.330918, 12.430512], [2.050282, 4.602618, 11.413355], [0.009583, 6.400955, 10.532121], [2.048545, 8.202716, 9.644343], [2.050324, 5.513295, 8.667481], [4.106169, 7.299035, 7.643884], [-0.007321, 4.531578, 7.035269], [2.059034, 6.355405, 5.727692]]}}, {"cell": "clean Σ9(221) tilt boundary", "dft_version": "0.2.0", "k_mesh": [4, 4, 2], "energy_eV": -729973.9654584253, "stress_GPa": [[0.9094, 0.0, -0.0], [0.0, -0.1898, 0.0012], [-0.0, 0.0012, -0.1653]], "total_site_moment_bohr_magnetons": 0.0, "start_made_by": "relaxation in the learned potential PET-OMat", "start_angstrom": {"symbols": ["Ag", "Ag", "Ag", "Ag", "Ag", "Ag", "Ag", "Ag", "Ag", "Ag", "Ag", "Ag", "Ag", "Ag", "Ag", "Ag", "Ag", "Ag", "Ag", "Ag", "Ag", "Ag", "Ag", "Ag", "Ag", "Ag", "Ag", "Ag", "Ag", "Ag", "Ag", "Ag", "Ag", "Ag", "Ag", "Ag", "Ag", "Ag", "Ag", "Ag", "Ag", "Ag", "Ag", "Ag", "Ag", "Ag", "Ag", "Ag", "Ag", "Ag", "Ag", "Ag", "Ag", "Ag", "Ag", "Ag", "Ag", "Ag", "Ag", "Ag", "Ag", "Ag", "Ag", "Ag", "Ag", "Ag", "Ag", "Ag", "Ag", "Ag", "Ag", "Ag", "Ag", "Ag", "Ag", "Ag", "Ag", "Ag", "Ag", "Ag", "Ag", "Ag", "Ag", "Ag", "Ag", "Ag", "Ag", "Ag", "Ag", "Ag", "Ag", "Ag", "Ag", "Ag", "Ag", "Ag"], "cell": [[8.707596, 0.0, -0.0], [-0.0, 8.707596, -0.0], [0.0, -0.87076, 22.539511]], "positions": [[0.721107, 5.164327, 16.982692], [2.172373, 0.85327, 18.207372], [0.721107, 3.188183, 18.85959], [2.172373, 5.669962, 19.395938], [0.721107, -0.659623, 20.12996], [2.172373, 1.745143, 20.911504], [0.721107, 4.210205, 21.51801], [2.172373, 6.636723, 22.15543], [0.721107, 1.18628, 0.41057], [2.172373, 3.612797, 1.04799], [0.721107, 6.07786, 1.654497], [2.172373, 8.482626, 2.43604], [0.721107, 2.153041, 3.170062], [2.172373, 4.634819, 3.706411], [0.721107, 6.969732, 4.358628], [2.172373, 2.658675, 5.583309], [2.172373, 7.520952, 16.382705], [0.721107, 1.277627, 15.784224], [2.172373, 3.648886, 15.05628], [0.721107, 6.07953, 14.312937], [2.172373, -0.187838, 13.683051], [0.721107, 2.218915, 13.018023], [2.172373, 4.634779, 12.289835], [0.721107, 7.057175, 11.613167], [2.172373, 0.765828, 10.952833], [0.721107, 3.188224, 10.276165], [2.172373, 5.604088, 9.547977], [0.721107, 8.010841, 8.882949], [2.172373, 1.743473, 8.253064], [0.721107, 4.174116, 7.50972], [2.172373, 6.545376, 6.781776], [0.721107, 0.302051, 6.183296], [3.623639, 5.164327, 16.982692], [5.074905, 0.85327, 18.207372], [3.623639, 3.188183, 18.85959], [5.074905, 5.669962, 19.395938], [3.623639, -0.659623, 20.12996], [5.074905, 1.745143, 20.911504], [3.623639, 4.210205, 21.51801], [5.074905, 6.636723, 22.15543], [3.623639, 1.18628, 0.41057], [5.074905, 3.612797, 1.04799], [3.623639, 6.07786, 1.654497], [5.074905, 8.482626, 2.43604], [3.623639, 2.153041, 3.170062], [5.074905, 4.634819, 3.706411], [3.623639, 6.969732, 4.358628], [5.074905, 2.658675, 5.583309], [5.074905, 7.520952, 16.382705], [3.623639, 1.277627, 15.784224], [5.074905, 3.648886, 15.05628], [3.623639, 6.07953, 14.312937], [5.074905, -0.187838, 13.683051], [3.623639, 2.218915, 13.018023], [5.074905, 4.634779, 12.289835], [3.623639, 7.057175, 11.613167], [5.074905, 0.765828, 10.952833], [3.623639, 3.188224, 10.276165], [5.074905, 5.604088, 9.547977], [3.623639, 8.010841, 8.882949], [5.074905, 1.743473, 8.253064], [3.623639, 4.174116, 7.50972], [5.074905, 6.545376, 6.781776], [3.623639, 0.302051, 6.183296], [6.526171, 5.164327, 16.982692], [7.977437, 0.85327, 18.207372], [6.526171, 3.188183, 18.85959], [7.977437, 5.669962, 19.395938], [6.526171, -0.659623, 20.12996], [7.977437, 1.745143, 20.911504], [6.526171, 4.210205, 21.51801], [7.977437, 6.636723, 22.15543], [6.526171, 1.18628, 0.41057], [7.977437, 3.612797, 1.04799], [6.526171, 6.07786, 1.654497], [7.977437, 8.482626, 2.43604], [6.526171, 2.153041, 3.170062], [7.977437, 4.634819, 3.706411], [6.526171, 6.969732, 4.358628], [7.977437, 2.658675, 5.583309], [7.977437, 7.520952, 16.382705], [6.526171, 1.277627, 15.784224], [7.977437, 3.648886, 15.05628], [6.526171, 6.07953, 14.312937], [7.977437, -0.187838, 13.683051], [6.526171, 2.218915, 13.018023], [7.977437, 4.634779, 12.289835], [6.526171, 7.057175, 11.613167], [7.977437, 0.765828, 10.952833], [6.526171, 3.188224, 10.276165], [7.977437, 5.604088, 9.547977], [6.526171, 8.010841, 8.882949], [7.977437, 1.743473, 8.253064], [6.526171, 4.174116, 7.50972], [7.977437, 6.545376, 6.781776], [6.526171, 0.302051, 6.183296]]}, "relaxed_by_dft_angstrom": {"symbols": ["Ag", "Ag", "Ag", "Ag", "Ag", "Ag", "Ag", "Ag", "Ag", "Ag", "Ag", "Ag", "Ag", "Ag", "Ag", "Ag", "Ag", "Ag", "Ag", "Ag", "Ag", "Ag", "Ag", "Ag", "Ag", "Ag", "Ag", "Ag", "Ag", "Ag", "Ag", "Ag", "Ag", "Ag", "Ag", "Ag", "Ag", "Ag", "Ag", "Ag", "Ag", "Ag", "Ag", "Ag", "Ag", "Ag", "Ag", "Ag", "Ag", "Ag", "Ag", "Ag", "Ag", "Ag", "Ag", "Ag", "Ag", "Ag", "Ag", "Ag", "Ag", "Ag", "Ag", "Ag", "Ag", "Ag", "Ag", "Ag", "Ag", "Ag", "Ag", "Ag", "Ag", "Ag", "Ag", "Ag", "Ag", "Ag", "Ag", "Ag", "Ag", "Ag", "Ag", "Ag", "Ag", "Ag", "Ag", "Ag", "Ag", "Ag", "Ag", "Ag", "Ag", "Ag", "Ag", "Ag"], "cell": [[8.707596, 0.0, 0.0], [0.0, 8.707596, 0.0], [0.0, -0.87076, 22.539511]], "positions": [[0.721107, 5.164327, 16.982692], [2.172373, 0.85327, 18.207372], [0.721107, 3.188183, 18.85959], [2.172373, 5.669962, 19.395938], [0.721107, -0.659623, 20.12996], [2.172373, 1.745143, 20.911504], [0.721107, 4.210205, 21.51801], [2.172373, 6.636723, 22.15543], [0.721107, 1.18628, 0.41057], [2.172373, 3.612797, 1.04799], [0.721107, 6.07786, 1.654497], [2.172373, 8.482626, 2.43604], [0.721107, 2.153041, 3.170062], [2.172373, 4.634819, 3.706411], [0.721107, 6.969732, 4.358628], [2.172373, 2.658675, 5.583309], [2.172373, 7.520952, 16.382705], [0.721107, 1.277627, 15.784224], [2.172373, 3.648886, 15.05628], [0.721107, 6.07953, 14.312937], [2.172373, -0.187838, 13.683051], [0.721107, 2.218915, 13.018023], [2.172373, 4.634779, 12.289835], [0.721107, 7.057175, 11.613167], [2.172373, 0.765828, 10.952833], [0.721107, 3.188224, 10.276165], [2.172373, 5.604088, 9.547977], [0.721107, 8.010841, 8.882949], [2.172373, 1.743473, 8.253064], [0.721107, 4.174116, 7.50972], [2.172373, 6.545376, 6.781776], [0.721107, 0.302051, 6.183296], [3.623639, 5.164327, 16.982692], [5.074905, 0.85327, 18.207372], [3.623639, 3.188183, 18.85959], [5.074905, 5.669962, 19.395938], [3.623639, -0.659623, 20.12996], [5.074905, 1.745143, 20.911504], [3.623639, 4.210205, 21.51801], [5.074905, 6.636723, 22.15543], [3.623639, 1.18628, 0.41057], [5.074905, 3.612797, 1.04799], [3.623639, 6.07786, 1.654497], [5.074905, 8.482626, 2.43604], [3.623639, 2.153041, 3.170062], [5.074905, 4.634819, 3.706411], [3.623639, 6.969732, 4.358628], [5.074905, 2.658675, 5.583309], [5.074905, 7.520952, 16.382705], [3.623639, 1.277627, 15.784224], [5.074905, 3.648886, 15.05628], [3.623639, 6.07953, 14.312937], [5.074905, -0.187838, 13.683051], [3.623639, 2.218915, 13.018023], [5.074905, 4.634779, 12.289835], [3.623639, 7.057175, 11.613167], [5.074905, 0.765828, 10.952833], [3.623639, 3.188224, 10.276165], [5.074905, 5.604088, 9.547977], [3.623639, 8.010841, 8.882949], [5.074905, 1.743473, 8.253064], [3.623639, 4.174116, 7.50972], [5.074905, 6.545376, 6.781776], [3.623639, 0.302051, 6.183296], [6.526171, 5.164327, 16.982692], [7.977437, 0.85327, 18.207372], [6.526171, 3.188183, 18.85959], [7.977437, 5.669962, 19.395938], [6.526171, -0.659623, 20.12996], [7.977437, 1.745143, 20.911504], [6.526171, 4.210205, 21.51801], [7.977437, 6.636723, 22.15543], [6.526171, 1.18628, 0.41057], [7.977437, 3.612797, 1.04799], [6.526171, 6.07786, 1.654497], [7.977437, 8.482626, 2.43604], [6.526171, 2.153041, 3.170062], [7.977437, 4.634819, 3.706411], [6.526171, 6.969732, 4.358628], [7.977437, 2.658675, 5.583309], [7.977437, 7.520952, 16.382705], [6.526171, 1.277627, 15.784224], [7.977437, 3.648886, 15.05628], [6.526171, 6.07953, 14.312937], [7.977437, -0.187838, 13.683051], [6.526171, 2.218915, 13.018023], [7.977437, 4.634779, 12.289835], [6.526171, 7.057175, 11.613167], [7.977437, 0.765828, 10.952833], [6.526171, 3.188224, 10.276165], [7.977437, 5.604088, 9.547977], [6.526171, 8.010841, 8.882949], [7.977437, 1.743473, 8.253064], [6.526171, 4.174116, 7.50972], [7.977437, 6.545376, 6.781776], [6.526171, 0.302051, 6.183296]]}}, {"cell": "Σ9(221) tilt boundary with one Ge", "site": "in place of one Ag, 0.0 Å from site 1, with like sites only 2.90 Å apart, 10 neighbours at 2.64–2.93 Å and the next at 4.01", "energy_from_the_grain_eV": -0.139, "k_mesh": [4, 4, 2], "energy_eV": -726672.5572029322, "stress_GPa": [[0.7807, -0.0, -0.0], [-0.0, -0.1388, -0.0356], [-0.0, -0.0356, 0.1923]], "total_site_moment_bohr_magnetons": 0.0, "start_made_by": "relaxation in the learned potential PET-OMat", "start_angstrom": {"symbols": ["Ag", "Ag", "Ag", "Ag", "Ag", "Ag", "Ag", "Ag", "Ag", "Ag", "Ag", "Ag", "Ag", "Ag", "Ag", "Ge", "Ag", "Ag", "Ag", "Ag", "Ag", "Ag", "Ag", "Ag", "Ag", "Ag", "Ag", "Ag", "Ag", "Ag", "Ag", "Ag", "Ag", "Ag", "Ag", "Ag", "Ag", "Ag", "Ag", "Ag", "Ag", "Ag", "Ag", "Ag", "Ag", "Ag", "Ag", "Ag", "Ag", "Ag", "Ag", "Ag", "Ag", "Ag", "Ag", "Ag", "Ag", "Ag", "Ag", "Ag", "Ag", "Ag", "Ag", "Ag", "Ag", "Ag", "Ag", "Ag", "Ag", "Ag", "Ag", "Ag", "Ag", "Ag", "Ag", "Ag", "Ag", "Ag", "Ag", "Ag", "Ag", "Ag", "Ag", "Ag", "Ag", "Ag", "Ag", "Ag", "Ag", "Ag", "Ag", "Ag", "Ag", "Ag", "Ag", "Ag"], "cell": [[8.707596, 0.0, 0.0], [0.0, 8.707596, 0.0], [0.0, -0.87076, 22.539511]], "positions": [[0.722883, 5.167141, 16.991395], [2.173317, 0.847739, 18.219182], [0.722466, 3.183382, 18.87192], [2.173317, 5.65938, 19.412731], [0.723345, -0.668205, 20.146773], [2.173317, 1.734577, 20.933145], [0.724567, 4.190627, 21.53898], [2.173317, 6.620189, 22.173525], [0.723111, 1.175902, 0.434523], [2.173317, 3.589075, 1.098025], [0.735892, 6.039574, 1.681288], [2.173317, 8.451635, 2.440266], [0.721588, 2.103037, 3.225465], [2.173317, 4.567561, 3.829431], [0.72221, 6.945422, 4.364804], [2.173317, 2.645337, 5.632128], [2.173317, 7.526562, 16.379249], [0.722272, 1.286697, 15.79037], [2.173317, 3.659823, 15.054803], [0.722358, 6.090587, 14.313236], [2.173317, -0.170548, 13.678681], [0.722652, 2.236335, 13.014487], [2.173317, 4.653191, 12.283292], [0.722161, 7.079565, 11.610862], [2.173317, 0.792522, 10.938966], [0.722739, 3.214502, 10.261455], [2.173317, 5.633469, 9.543272], [0.719566, 8.044149, 8.871292], [2.173317, 1.763467, 8.240233], [0.735236, 4.212623, 7.466201], [2.173317, 6.609847, 6.792371], [0.728907, 0.351747, 6.112885], [3.623751, 5.167141, 16.991395], [5.075208, 0.845041, 18.216839], [3.624168, 3.183382, 18.87192], [5.074958, 5.659144, 19.408882], [3.623289, -0.668205, 20.146773], [5.075285, 1.731628, 20.921568], [3.622067, 4.190627, 21.53898], [5.070216, 6.616771, 22.169313], [3.623523, 1.175902, 0.434523], [5.072422, 3.585163, 1.063014], [3.610742, 6.039574, 1.681288], [5.07361, 8.459381, 2.440405], [3.625046, 2.103037, 3.225465], [5.088624, 4.62845, 3.695081], [3.624424, 6.945422, 4.364804], [5.102331, 2.693568, 5.595471], [5.075496, 7.525084, 16.37903], [3.624362, 1.286697, 15.79037], [5.075716, 3.660166, 15.055983], [3.624276, 6.090587, 14.313236], [5.075769, -0.171847, 13.681374], [3.623982, 2.236335, 13.014487], [5.07427, 4.653171, 12.284901], [3.624473, 7.079565, 11.610862], [5.074332, 0.788525, 10.949711], [3.623895, 3.214502, 10.261455], [5.066446, 5.625722, 9.53758], [3.627068, 8.044149, 8.871292], [5.081767, 1.766594, 8.25201], [3.611398, 4.212623, 7.466201], [5.070805, 6.594347, 6.790045], [3.617728, 0.351747, 6.112885], [6.527115, 5.168799, 16.989608], [7.979022, 0.845041, 18.216839], [6.527115, 3.182113, 18.864273], [7.979272, 5.659144, 19.408882], [6.527115, -0.673669, 20.143229], [7.978945, 1.731628, 20.921568], [6.527115, 4.190219, 21.528611], [7.984014, 6.616771, 22.169313], [6.527115, 1.165411, 0.416869], [7.981808, 3.585163, 1.063014], [6.527115, 6.064098, 1.654292], [7.98062, 8.459381, 2.440405], [6.527115, 2.125973, 3.177216], [7.965606, 4.62845, 3.695081], [6.527115, 6.966322, 4.366811], [7.951899, 2.693568, 5.595471], [7.978734, 7.525084, 16.37903], [6.527115, 1.286899, 15.791071], [7.978514, 3.660166, 15.055983], [6.527115, 6.09016, 14.311317], [7.978461, -0.171847, 13.681374], [6.527115, 2.235648, 13.017354], [7.97996, 4.653171, 12.284901], [6.527115, 7.074058, 11.607397], [7.979898, 0.788525, 10.949711], [6.527115, 3.214091, 10.275214], [7.987784, 5.625722, 9.53758], [6.527115, 8.036799, 8.883765], [7.972463, 1.766594, 8.25201], [6.527115, 4.218872, 7.515796], [7.983425, 6.594347, 6.790045], [6.527115, 0.320575, 6.170374]]}, "relaxed_by_dft_angstrom": {"symbols": ["Ag", "Ag", "Ag", "Ag", "Ag", "Ag", "Ag", "Ag", "Ag", "Ag", "Ag", "Ag", "Ag", "Ag", "Ag", "Ge", "Ag", "Ag", "Ag", "Ag", "Ag", "Ag", "Ag", "Ag", "Ag", "Ag", "Ag", "Ag", "Ag", "Ag", "Ag", "Ag", "Ag", "Ag", "Ag", "Ag", "Ag", "Ag", "Ag", "Ag", "Ag", "Ag", "Ag", "Ag", "Ag", "Ag", "Ag", "Ag", "Ag", "Ag", "Ag", "Ag", "Ag", "Ag", "Ag", "Ag", "Ag", "Ag", "Ag", "Ag", "Ag", "Ag", "Ag", "Ag", "Ag", "Ag", "Ag", "Ag", "Ag", "Ag", "Ag", "Ag", "Ag", "Ag", "Ag", "Ag", "Ag", "Ag", "Ag", "Ag", "Ag", "Ag", "Ag", "Ag", "Ag", "Ag", "Ag", "Ag", "Ag", "Ag", "Ag", "Ag", "Ag", "Ag", "Ag", "Ag"], "cell": [[8.707596, 0.0, 0.0], [0.0, 8.707596, 0.0], [0.0, -0.87076, 22.539511]], "positions": [[0.722883, 5.167141, 16.991395], [2.173317, 0.847739, 18.219182], [0.722466, 3.183382, 18.87192], [2.173317, 5.65938, 19.412731], [0.723345, -0.668205, 20.146773], [2.173317, 1.734577, 20.933145], [0.724567, 4.190627, 21.53898], [2.173317, 6.620189, 22.173525], [0.723111, 1.175902, 0.434523], [2.173317, 3.589075, 1.098025], [0.735892, 6.039574, 1.681288], [2.173317, 8.451635, 2.440266], [0.721588, 2.103037, 3.225465], [2.173317, 4.567561, 3.829431], [0.72221, 6.945422, 4.364804], [2.173317, 2.645337, 5.632128], [2.173317, 7.526562, 16.379249], [0.722272, 1.286697, 15.79037], [2.173317, 3.659823, 15.054803], [0.722358, 6.090587, 14.313236], [2.173317, -0.170548, 13.678681], [0.722652, 2.236335, 13.014487], [2.173317, 4.653191, 12.283292], [0.722161, 7.079565, 11.610862], [2.173317, 0.792522, 10.938966], [0.722739, 3.214502, 10.261455], [2.173317, 5.633469, 9.543272], [0.719566, 8.044149, 8.871292], [2.173317, 1.763467, 8.240233], [0.735236, 4.212623, 7.466201], [2.173317, 6.609847, 6.792371], [0.728907, 0.351747, 6.112885], [3.623751, 5.167141, 16.991395], [5.075208, 0.845041, 18.216839], [3.624168, 3.183382, 18.87192], [5.074958, 5.659144, 19.408882], [3.623289, -0.668205, 20.146773], [5.075285, 1.731628, 20.921568], [3.622067, 4.190627, 21.53898], [5.070216, 6.616771, 22.169313], [3.623523, 1.175902, 0.434523], [5.072422, 3.585163, 1.063014], [3.610742, 6.039574, 1.681288], [5.07361, 8.459381, 2.440405], [3.625046, 2.103037, 3.225465], [5.088624, 4.62845, 3.695081], [3.624424, 6.945422, 4.364804], [5.102331, 2.693568, 5.595471], [5.075496, 7.525084, 16.37903], [3.624362, 1.286697, 15.79037], [5.075716, 3.660166, 15.055983], [3.624276, 6.090587, 14.313236], [5.075769, -0.171847, 13.681374], [3.623982, 2.236335, 13.014487], [5.07427, 4.653171, 12.284901], [3.624473, 7.079565, 11.610862], [5.074332, 0.788525, 10.949711], [3.623895, 3.214502, 10.261455], [5.066446, 5.625722, 9.53758], [3.627068, 8.044149, 8.871292], [5.081767, 1.766594, 8.25201], [3.611398, 4.212623, 7.466201], [5.070805, 6.594347, 6.790045], [3.617728, 0.351747, 6.112885], [6.527115, 5.168799, 16.989608], [7.979022, 0.845041, 18.216839], [6.527115, 3.182113, 18.864273], [7.979272, 5.659144, 19.408882], [6.527115, -0.673669, 20.143229], [7.978945, 1.731628, 20.921568], [6.527115, 4.190219, 21.528611], [7.984014, 6.616771, 22.169313], [6.527115, 1.165411, 0.416869], [7.981808, 3.585163, 1.063014], [6.527115, 6.064098, 1.654292], [7.98062, 8.459381, 2.440405], [6.527115, 2.125973, 3.177216], [7.965606, 4.62845, 3.695081], [6.527115, 6.966322, 4.366811], [7.951899, 2.693568, 5.595471], [7.978734, 7.525084, 16.37903], [6.527115, 1.286899, 15.791071], [7.978514, 3.660166, 15.055983], [6.527115, 6.09016, 14.311317], [7.978461, -0.171847, 13.681374], [6.527115, 2.235648, 13.017354], [7.97996, 4.653171, 12.284901], [6.527115, 7.074058, 11.607397], [7.979898, 0.788525, 10.949711], [6.527115, 3.214091, 10.275214], [7.987784, 5.625722, 9.53758], [6.527115, 8.036799, 8.883765], [7.972463, 1.766594, 8.25201], [6.527115, 4.218872, 7.515796], [7.983425, 6.594347, 6.790045], [6.527115, 0.320575, 6.170374]]}}, {"cell": "Σ9(221) tilt boundary with one Ge", "site": "in place of one Ag, 0.1 Å from site 2, with like sites only 2.90 Å apart, 10 neighbours at 2.63–2.95 Å and the next at 3.78", "energy_from_the_grain_eV": -0.052, "k_mesh": [4, 4, 2], "energy_eV": -726672.4757770485, "stress_GPa": [[0.7969, -0.0, -0.0], [-0.0, -0.0835, -0.0967], [-0.0, -0.0967, -0.044]], "total_site_moment_bohr_magnetons": 0.0, "start_made_by": "relaxation in the learned potential PET-OMat", "start_angstrom": {"symbols": ["Ag", "Ag", "Ag", "Ag", "Ag", "Ag", "Ag", "Ag", "Ag", "Ag", "Ag", "Ag", "Ag", "Ag", "Ag", "Ag", "Ag", "Ag", "Ag", "Ag", "Ag", "Ag", "Ag", "Ag", "Ag", "Ag", "Ag", "Ag", "Ag", "Ag", "Ag", "Ag", "Ag", "Ag", "Ag", "Ag", "Ag", "Ag", "Ag", "Ag", "Ag", "Ag", "Ag", "Ag", "Ag", "Ag", "Ag", "Ag", "Ag", "Ag", "Ag", "Ag", "Ag", "Ag", "Ag", "Ag", "Ag", "Ag", "Ag", "Ag", "Ag", "Ag", "Ag", "Ag", "Ag", "Ag", "Ge", "Ag", "Ag", "Ag", "Ag", "Ag", "Ag", "Ag", "Ag", "Ag", "Ag", "Ag", "Ag", "Ag", "Ag", "Ag", "Ag", "Ag", "Ag", "Ag", "Ag", "Ag", "Ag", "Ag", "Ag", "Ag", "Ag", "Ag", "Ag", "Ag"], "cell": [[8.707596, 0.0, 0.0], [0.0, 8.707596, 0.0], [0.0, -0.87076, 22.539511]], "positions": [[0.734845, 5.135279, 16.964096], [2.173317, 0.903196, 18.191129], [0.731894, 3.231857, 18.890127], [2.173317, 5.723647, 19.377728], [0.716258, -0.608678, 20.102133], [2.173317, 1.774564, 20.917112], [0.726251, 4.261097, 21.526593], [2.173317, 6.685097, 22.14018], [0.719737, 1.223442, 0.406295], [2.173317, 3.649036, 1.047239], [0.721008, 6.112983, 1.654], [2.173317, 8.512574, 2.428579], [0.723304, 2.180347, 3.167461], [2.173317, 4.658464, 3.712446], [0.722385, 6.996352, 4.355057], [2.173317, 2.665496, 5.584036], [2.173317, 7.507642, 16.421779], [0.721999, 1.223939, 15.762339], [2.173317, 3.60584, 15.04742], [0.719507, 6.061343, 14.33223], [2.173317, -0.227393, 13.68319], [0.720495, 2.180731, 13.01112], [2.173317, 4.611565, 12.30233], [0.721084, 7.029873, 11.621178], [2.173317, 0.739671, 10.951237], [0.720991, 3.172202, 10.28672], [2.173317, 5.588286, 9.554438], [0.722037, 7.993846, 8.885402], [2.173317, 1.737902, 8.260324], [0.721353, 4.168255, 7.518414], [2.173317, 6.538138, 6.776538], [0.722467, 0.306583, 6.196442], [3.61179, 5.135279, 16.964096], [5.089332, 0.95239, 18.183363], [3.61474, 3.231857, 18.890127], [5.061359, 5.737179, 19.374932], [3.630376, -0.608678, 20.102133], [5.069963, 1.786717, 20.924121], [3.620383, 4.261097, 21.526593], [5.075578, 6.682002, 22.143506], [3.626897, 1.223442, 0.406295], [5.075545, 3.65029, 1.05738], [3.625626, 6.112983, 1.654], [5.075738, 8.512497, 2.431668], [3.62333, 2.180347, 3.167461], [5.076666, 4.658722, 3.716574], [3.624249, 6.996352, 4.355057], [5.075885, 2.663111, 5.584752], [5.092527, 7.478114, 16.48882], [3.624635, 1.223939, 15.762339], [5.069318, 3.602315, 15.047922], [3.627127, 6.061343, 14.33223], [5.075981, -0.238781, 13.701982], [3.626139, 2.180731, 13.01112], [5.078452, 4.614155, 12.309107], [3.62555, 7.029873, 11.621178], [5.076249, 0.734841, 10.95598], [3.625643, 3.172202, 10.28672], [5.077046, 5.588747, 9.558321], [3.624597, 7.993846, 8.885402], [5.075783, 1.736221, 8.261792], [3.625281, 4.168255, 7.518414], [5.07615, 6.538627, 6.77854], [3.624167, 0.306583, 6.196442], [6.527115, 5.01122, 17.030029], [7.964898, 0.95239, 18.183363], [6.527115, 3.213982, 18.950144], [7.992871, 5.737179, 19.374932], [6.527115, -0.619315, 20.105148], [7.984267, 1.786717, 20.924121], [6.527115, 4.255623, 21.504896], [7.978652, 6.682002, 22.143506], [6.527115, 1.221688, 0.408073], [7.978685, 3.65029, 1.05738], [6.527115, 6.111332, 1.64788], [7.978493, 8.512497, 2.431668], [6.527115, 2.178644, 3.169536], [7.977564, 4.658722, 3.716574], [6.527115, 6.997675, 4.354662], [7.978345, 2.663111, 5.584752], [7.961703, 7.478114, 16.48882], [6.527115, 1.215407, 15.741889], [7.984912, 3.602315, 15.047922], [6.527115, 6.043876, 14.383793], [7.978249, -0.238781, 13.701982], [6.527115, 2.179502, 13.00912], [7.975778, 4.614155, 12.309107], [6.527115, 7.025632, 11.640091], [7.977981, 0.734841, 10.95598], [6.527115, 3.170687, 10.288159], [7.977184, 5.588747, 9.558321], [6.527115, 7.991998, 8.890888], [7.978447, 1.736221, 8.261792], [6.527115, 4.167306, 7.520239], [7.97808, 6.538627, 6.77854], [6.527115, 0.306008, 6.199798]]}, "relaxed_by_dft_angstrom": {"symbols": ["Ag", "Ag", "Ag", "Ag", "Ag", "Ag", "Ag", "Ag", "Ag", "Ag", "Ag", "Ag", "Ag", "Ag", "Ag", "Ag", "Ag", "Ag", "Ag", "Ag", "Ag", "Ag", "Ag", "Ag", "Ag", "Ag", "Ag", "Ag", "Ag", "Ag", "Ag", "Ag", "Ag", "Ag", "Ag", "Ag", "Ag", "Ag", "Ag", "Ag", "Ag", "Ag", "Ag", "Ag", "Ag", "Ag", "Ag", "Ag", "Ag", "Ag", "Ag", "Ag", "Ag", "Ag", "Ag", "Ag", "Ag", "Ag", "Ag", "Ag", "Ag", "Ag", "Ag", "Ag", "Ag", "Ag", "Ge", "Ag", "Ag", "Ag", "Ag", "Ag", "Ag", "Ag", "Ag", "Ag", "Ag", "Ag", "Ag", "Ag", "Ag", "Ag", "Ag", "Ag", "Ag", "Ag", "Ag", "Ag", "Ag", "Ag", "Ag", "Ag", "Ag", "Ag", "Ag", "Ag"], "cell": [[8.707596, 0.0, 0.0], [0.0, 8.707596, 0.0], [0.0, -0.87076, 22.539511]], "positions": [[0.734845, 5.135279, 16.964096], [2.173317, 0.903196, 18.191129], [0.731894, 3.231857, 18.890127], [2.173317, 5.723647, 19.377728], [0.716258, -0.608678, 20.102133], [2.173317, 1.774564, 20.917112], [0.726251, 4.261097, 21.526593], [2.173317, 6.685097, 22.14018], [0.719737, 1.223442, 0.406295], [2.173317, 3.649036, 1.047239], [0.721008, 6.112983, 1.654], [2.173317, 8.512574, 2.428579], [0.723304, 2.180347, 3.167461], [2.173317, 4.658464, 3.712446], [0.722385, 6.996352, 4.355057], [2.173317, 2.665496, 5.584036], [2.173317, 7.507642, 16.421779], [0.721999, 1.223939, 15.762339], [2.173317, 3.60584, 15.04742], [0.719507, 6.061343, 14.33223], [2.173317, -0.227393, 13.68319], [0.720495, 2.180731, 13.01112], [2.173317, 4.611565, 12.30233], [0.721084, 7.029873, 11.621178], [2.173317, 0.739671, 10.951237], [0.720991, 3.172202, 10.28672], [2.173317, 5.588286, 9.554438], [0.722037, 7.993846, 8.885402], [2.173317, 1.737902, 8.260324], [0.721353, 4.168255, 7.518414], [2.173317, 6.538138, 6.776538], [0.722467, 0.306583, 6.196442], [3.61179, 5.135279, 16.964096], [5.089332, 0.95239, 18.183363], [3.61474, 3.231857, 18.890127], [5.061359, 5.737179, 19.374932], [3.630376, -0.608678, 20.102133], [5.069963, 1.786717, 20.924121], [3.620383, 4.261097, 21.526593], [5.075578, 6.682002, 22.143506], [3.626897, 1.223442, 0.406295], [5.075545, 3.65029, 1.05738], [3.625626, 6.112983, 1.654], [5.075738, 8.512497, 2.431668], [3.62333, 2.180347, 3.167461], [5.076666, 4.658722, 3.716574], [3.624249, 6.996352, 4.355057], [5.075885, 2.663111, 5.584752], [5.092527, 7.478114, 16.48882], [3.624635, 1.223939, 15.762339], [5.069318, 3.602315, 15.047922], [3.627127, 6.061343, 14.33223], [5.075981, -0.238781, 13.701982], [3.626139, 2.180731, 13.01112], [5.078452, 4.614155, 12.309107], [3.62555, 7.029873, 11.621178], [5.076249, 0.734841, 10.95598], [3.625643, 3.172202, 10.28672], [5.077046, 5.588747, 9.558321], [3.624597, 7.993846, 8.885402], [5.075783, 1.736221, 8.261792], [3.625281, 4.168255, 7.518414], [5.07615, 6.538627, 6.77854], [3.624167, 0.306583, 6.196442], [6.527115, 5.01122, 17.030029], [7.964898, 0.95239, 18.183363], [6.527115, 3.213982, 18.950144], [7.992871, 5.737179, 19.374932], [6.527115, -0.619315, 20.105148], [7.984267, 1.786717, 20.924121], [6.527115, 4.255623, 21.504896], [7.978652, 6.682002, 22.143506], [6.527115, 1.221688, 0.408073], [7.978685, 3.65029, 1.05738], [6.527115, 6.111332, 1.64788], [7.978493, 8.512497, 2.431668], [6.527115, 2.178644, 3.169536], [7.977564, 4.658722, 3.716574], [6.527115, 6.997675, 4.354662], [7.978345, 2.663111, 5.584752], [7.961703, 7.478114, 16.48882], [6.527115, 1.215407, 15.741889], [7.984912, 3.602315, 15.047922], [6.527115, 6.043876, 14.383793], [7.978249, -0.238781, 13.701982], [6.527115, 2.179502, 13.00912], [7.975778, 4.614155, 12.309107], [6.527115, 7.025632, 11.640091], [7.977981, 0.734841, 10.95598], [6.527115, 3.170687, 10.288159], [7.977184, 5.588747, 9.558321], [6.527115, 7.991998, 8.890888], [7.978447, 1.736221, 8.261792], [6.527115, 4.167306, 7.520239], [7.97808, 6.538627, 6.77854], [6.527115, 0.306008, 6.199798]]}}, {"cell": "Σ9(221) tilt boundary with one Ge", "site": "in place of one Ag, 0.0 Å from site 7, with like sites only 2.90 Å apart, 11 neighbours at 2.82–2.96 Å and the next at 4.04", "energy_from_the_grain_eV": 0.004, "k_mesh": [4, 4, 2], "energy_eV": -726672.4186483641, "stress_GPa": [[0.7727, -0.0, -0.0], [-0.0, -0.1701, 0.0548], [-0.0, 0.0548, 0.0097]], "total_site_moment_bohr_magnetons": 0.0, "start_made_by": "relaxation in the learned potential PET-OMat", "start_angstrom": {"symbols": ["Ag", "Ag", "Ag", "Ag", "Ag", "Ag", "Ag", "Ag", "Ag", "Ag", "Ag", "Ag", "Ag", "Ag", "Ag", "Ag", "Ag", "Ag", "Ag", "Ag", "Ag", "Ag", "Ag", "Ag", "Ag", "Ag", "Ag", "Ag", "Ag", "Ge", "Ag", "Ag", "Ag", "Ag", "Ag", "Ag", "Ag", "Ag", "Ag", "Ag", "Ag", "Ag", "Ag", "Ag", "Ag", "Ag", "Ag", "Ag", "Ag", "Ag", "Ag", "Ag", "Ag", "Ag", "Ag", "Ag", "Ag", "Ag", "Ag", "Ag", "Ag", "Ag", "Ag", "Ag", "Ag", "Ag", "Ag", "Ag", "Ag", "Ag", "Ag", "Ag", "Ag", "Ag", "Ag", "Ag", "Ag", "Ag", "Ag", "Ag", "Ag", "Ag", "Ag", "Ag", "Ag", "Ag", "Ag", "Ag", "Ag", "Ag", "Ag", "Ag", "Ag", "Ag", "Ag", "Ag"], "cell": [[8.707596, 0.0, 0.0], [0.0, 8.707596, 0.0], [0.0, -0.87076, 22.539511]], "positions": [[0.722051, 5.162717, 16.986072], [2.173899, 0.861458, 18.210165], [0.722051, 3.193239, 18.869021], [2.173751, 5.676081, 19.398423], [0.722051, -0.653828, 20.132421], [2.173252, 1.748222, 20.918642], [0.722051, 4.214562, 21.522635], [2.174511, 6.643358, 22.157827], [0.722051, 1.191594, 0.418172], [2.17356, 3.614212, 1.055387], [0.722051, 6.084546, 1.651284], [2.174381, 8.489303, 2.438167], [0.722051, 2.152136, 3.191518], [2.174064, 4.64152, 3.700235], [0.722051, 6.978087, 4.3481], [2.161137, 2.704449, 5.613038], [2.17358, 7.521486, 16.391159], [0.722051, 1.278133, 15.785511], [2.172971, 3.648775, 15.058197], [0.722051, 6.081302, 14.31938], [2.173262, -0.186802, 13.68867], [0.722051, 2.221232, 13.012407], [2.17373, 4.634941, 12.296592], [0.722051, 7.059268, 11.621019], [2.173317, 0.763769, 10.956583], [0.722051, 3.194124, 10.265061], [2.173996, 5.608063, 9.557172], [0.722051, 8.016589, 8.882648], [2.176372, 1.737829, 8.260851], [0.722051, 4.211704, 7.517311], [2.167445, 6.524005, 6.768985], [0.722051, 0.305146, 6.171383], [3.625377, 5.162534, 16.985633], [5.075849, 0.862193, 18.21026], [3.624561, 3.194082, 18.871183], [5.075849, 5.675753, 19.400531], [3.625264, -0.652706, 20.13367], [5.075849, 1.749889, 20.920931], [3.625005, 4.214556, 21.52677], [5.075849, 6.644137, 22.160615], [3.624927, 1.193956, 0.420271], [5.075849, 3.614225, 1.064459], [3.626799, 6.083166, 1.659372], [5.075849, 8.491678, 2.440862], [3.61878, 2.150563, 3.19882], [5.075849, 4.635065, 3.720999], [3.626746, 6.975485, 4.359885], [5.075849, 2.660941, 5.598042], [5.075849, 7.522776, 16.389843], [3.624578, 1.27749, 15.785073], [5.075849, 3.648729, 15.054909], [3.625153, 6.082686, 14.318231], [5.075849, -0.18713, 13.684548], [3.623332, 2.217997, 13.018232], [5.075849, 4.638646, 12.294627], [3.622639, 7.057254, 11.614394], [5.075849, 0.760503, 10.951687], [3.630178, 3.186131, 10.285725], [5.075849, 5.612485, 9.556128], [3.620491, 8.012538, 8.877626], [5.075849, 1.740024, 8.255496], [3.63536, 4.181733, 7.52522], [5.075849, 6.56008, 6.78538], [3.610748, 0.310683, 6.176572], [6.526321, 5.162534, 16.985633], [7.977799, 0.861458, 18.210165], [6.527137, 3.194082, 18.871183], [7.977947, 5.676081, 19.398423], [6.526435, -0.652706, 20.13367], [7.978446, 1.748222, 20.918642], [6.526693, 4.214556, 21.52677], [7.977188, 6.643358, 22.157827], [6.526771, 1.193956, 0.420271], [7.978138, 3.614212, 1.055387], [6.524899, 6.083166, 1.659372], [7.977317, 8.489303, 2.438167], [6.532918, 2.150563, 3.19882], [7.977634, 4.64152, 3.700235], [6.524952, 6.975485, 4.359885], [7.990561, 2.704449, 5.613038], [7.978118, 7.521486, 16.391159], [6.52712, 1.27749, 15.785073], [7.978727, 3.648775, 15.058197], [6.526545, 6.082686, 14.318231], [7.978436, -0.186802, 13.68867], [6.528366, 2.217997, 13.018232], [7.977968, 4.634941, 12.296592], [6.529059, 7.057254, 11.614394], [7.978381, 0.763769, 10.956583], [6.52152, 3.186131, 10.285725], [7.977702, 5.608063, 9.557172], [6.531208, 8.012538, 8.877626], [7.975326, 1.737829, 8.260851], [6.516339, 4.181733, 7.52522], [7.984253, 6.524005, 6.768985], [6.54095, 0.310683, 6.176572]]}, "relaxed_by_dft_angstrom": {"symbols": ["Ag", "Ag", "Ag", "Ag", "Ag", "Ag", "Ag", "Ag", "Ag", "Ag", "Ag", "Ag", "Ag", "Ag", "Ag", "Ag", "Ag", "Ag", "Ag", "Ag", "Ag", "Ag", "Ag", "Ag", "Ag", "Ag", "Ag", "Ag", "Ag", "Ge", "Ag", "Ag", "Ag", "Ag", "Ag", "Ag", "Ag", "Ag", "Ag", "Ag", "Ag", "Ag", "Ag", "Ag", "Ag", "Ag", "Ag", "Ag", "Ag", "Ag", "Ag", "Ag", "Ag", "Ag", "Ag", "Ag", "Ag", "Ag", "Ag", "Ag", "Ag", "Ag", "Ag", "Ag", "Ag", "Ag", "Ag", "Ag", "Ag", "Ag", "Ag", "Ag", "Ag", "Ag", "Ag", "Ag", "Ag", "Ag", "Ag", "Ag", "Ag", "Ag", "Ag", "Ag", "Ag", "Ag", "Ag", "Ag", "Ag", "Ag", "Ag", "Ag", "Ag", "Ag", "Ag", "Ag"], "cell": [[8.707596, 0.0, 0.0], [0.0, 8.707596, 0.0], [0.0, -0.87076, 22.539511]], "positions": [[0.722051, 5.162717, 16.986072], [2.173899, 0.861458, 18.210165], [0.722051, 3.193239, 18.869021], [2.173751, 5.676081, 19.398423], [0.722051, -0.653828, 20.132421], [2.173252, 1.748222, 20.918642], [0.722051, 4.214562, 21.522635], [2.174511, 6.643358, 22.157827], [0.722051, 1.191594, 0.418172], [2.17356, 3.614212, 1.055387], [0.722051, 6.084546, 1.651284], [2.174381, 8.489303, 2.438167], [0.722051, 2.152136, 3.191518], [2.174064, 4.64152, 3.700235], [0.722051, 6.978087, 4.3481], [2.161137, 2.704449, 5.613038], [2.17358, 7.521486, 16.391159], [0.722051, 1.278133, 15.785511], [2.172971, 3.648775, 15.058197], [0.722051, 6.081302, 14.31938], [2.173262, -0.186802, 13.68867], [0.722051, 2.221232, 13.012407], [2.17373, 4.634941, 12.296592], [0.722051, 7.059268, 11.621019], [2.173317, 0.763769, 10.956583], [0.722051, 3.194124, 10.265061], [2.173996, 5.608063, 9.557172], [0.722051, 8.016589, 8.882648], [2.176372, 1.737829, 8.260851], [0.722051, 4.211704, 7.517311], [2.167445, 6.524005, 6.768985], [0.722051, 0.305146, 6.171383], [3.625377, 5.162534, 16.985633], [5.075849, 0.862193, 18.21026], [3.624561, 3.194082, 18.871183], [5.075849, 5.675753, 19.400531], [3.625264, -0.652706, 20.13367], [5.075849, 1.749889, 20.920931], [3.625005, 4.214556, 21.52677], [5.075849, 6.644137, 22.160615], [3.624927, 1.193956, 0.420271], [5.075849, 3.614225, 1.064459], [3.626799, 6.083166, 1.659372], [5.075849, 8.491678, 2.440862], [3.61878, 2.150563, 3.19882], [5.075849, 4.635065, 3.720999], [3.626746, 6.975485, 4.359885], [5.075849, 2.660941, 5.598042], [5.075849, 7.522776, 16.389843], [3.624578, 1.27749, 15.785073], [5.075849, 3.648729, 15.054909], [3.625153, 6.082686, 14.318231], [5.075849, -0.18713, 13.684548], [3.623332, 2.217997, 13.018232], [5.075849, 4.638646, 12.294627], [3.622639, 7.057254, 11.614394], [5.075849, 0.760503, 10.951687], [3.630178, 3.186131, 10.285725], [5.075849, 5.612485, 9.556128], [3.620491, 8.012538, 8.877626], [5.075849, 1.740024, 8.255496], [3.63536, 4.181733, 7.52522], [5.075849, 6.56008, 6.78538], [3.610748, 0.310683, 6.176572], [6.526321, 5.162534, 16.985633], [7.977799, 0.861458, 18.210165], [6.527137, 3.194082, 18.871183], [7.977947, 5.676081, 19.398423], [6.526435, -0.652706, 20.13367], [7.978446, 1.748222, 20.918642], [6.526693, 4.214556, 21.52677], [7.977188, 6.643358, 22.157827], [6.526771, 1.193956, 0.420271], [7.978138, 3.614212, 1.055387], [6.524899, 6.083166, 1.659372], [7.977317, 8.489303, 2.438167], [6.532918, 2.150563, 3.19882], [7.977634, 4.64152, 3.700235], [6.524952, 6.975485, 4.359885], [7.990561, 2.704449, 5.613038], [7.978118, 7.521486, 16.391159], [6.52712, 1.27749, 15.785073], [7.978727, 3.648775, 15.058197], [6.526545, 6.082686, 14.318231], [7.978436, -0.186802, 13.68867], [6.528366, 2.217997, 13.018232], [7.977968, 4.634941, 12.296592], [6.529059, 7.057254, 11.614394], [7.978381, 0.763769, 10.956583], [6.52152, 3.186131, 10.285725], [7.977702, 5.608063, 9.557172], [6.531208, 8.012538, 8.877626], [7.975326, 1.737829, 8.260851], [6.516339, 4.181733, 7.52522], [7.984253, 6.524005, 6.768985], [6.54095, 0.310683, 6.176572]]}}, {"cell": "Σ9(221) tilt boundary with one Ge", "site": "interstitial, with like sites only 2.89 Å apart, 8 neighbours at 2.47–2.68 Å and the next at 3.59", "energy_from_the_grain_eV": 0.146, "k_mesh": [4, 4, 2], "energy_eV": -734276.1527599714, "stress_GPa": [[0.1057, -0.0, -0.0], [-0.0, -1.1148, 0.0462], [-0.0, 0.0462, -1.3334]], "total_site_moment_bohr_magnetons": 0.0, "start_made_by": "relaxation in the learned potential PET-OMat", "start_angstrom": {"symbols": ["Ag", "Ag", "Ag", "Ag", "Ag", "Ag", "Ag", "Ag", "Ag", "Ag", "Ag", "Ag", "Ag", "Ag", "Ag", "Ag", "Ag", "Ag", "Ag", "Ag", "Ag", "Ag", "Ag", "Ag", "Ag", "Ag", "Ag", "Ag", "Ag", "Ag", "Ag", "Ag", "Ag", "Ag", "Ag", "Ag", "Ag", "Ag", "Ag", "Ag", "Ag", "Ag", "Ag", "Ag", "Ag", "Ag", "Ag", "Ag", "Ag", "Ag", "Ag", "Ag", "Ag", "Ag", "Ag", "Ag", "Ag", "Ag", "Ag", "Ag", "Ag", "Ag", "Ag", "Ag", "Ag", "Ag", "Ag", "Ag", "Ag", "Ag", "Ag", "Ag", "Ag", "Ag", "Ag", "Ag", "Ag", "Ag", "Ag", "Ag", "Ag", "Ag", "Ag", "Ag", "Ag", "Ag", "Ag", "Ag", "Ag", "Ag", "Ag", "Ag", "Ag", "Ag", "Ag", "Ag", "Ge"], "cell": [[8.707596, 0.0, 0.0], [0.0, 8.707596, 0.0], [0.0, -0.87076, 22.539511]], "positions": [[0.7662, 5.165198, 16.98321], [2.170967, 0.860899, 18.225508], [0.804539, 3.229938, 19.054235], [2.185792, 5.717151, 19.4223], [0.74133, -0.654927, 20.216962], [2.184812, 1.739653, 20.982006], [0.721555, 4.247158, 21.611067], [2.184137, 6.647106, 22.20555], [0.725195, 1.192474, 0.471185], [2.176667, 3.623172, 1.092074], [0.722627, 6.094283, 1.708465], [2.175888, 8.489065, 2.482044], [0.724545, 2.159766, 3.201014], [2.172924, 4.638276, 3.739485], [0.725801, 6.970032, 4.380994], [2.178755, 2.659399, 5.595218], [2.179615, 7.506484, 16.405059], [0.759423, 1.194327, 15.689323], [2.174534, 3.632234, 15.023876], [0.743686, 6.129369, 14.276439], [2.188894, -0.200268, 13.65733], [0.74222, 2.190899, 12.918332], [2.164078, 4.632645, 12.281178], [0.732767, 7.072311, 11.565939], [2.187601, 0.754405, 10.919199], [0.728609, 3.189748, 10.226474], [2.172524, 5.600525, 9.540681], [0.727744, 8.015855, 8.851], [2.179732, 1.741668, 8.243339], [0.72459, 4.180561, 7.486864], [2.174621, 6.544484, 6.785595], [0.724011, 0.311388, 6.169925], [3.624113, 5.140959, 16.995139], [5.077259, 0.860899, 18.225508], [3.624113, 3.194989, 18.90916], [5.062433, 5.717151, 19.4223], [3.624113, -0.631188, 20.166434], [5.063414, 1.739653, 20.982006], [3.624113, 4.222216, 21.543307], [5.064089, 6.647106, 22.20555], [3.624113, 1.186959, 0.464256], [5.071559, 3.623172, 1.092074], [3.624113, 6.079119, 1.685973], [5.072338, 8.489065, 2.482044], [3.624113, 2.157468, 3.19653], [5.075302, 4.638276, 3.739485], [3.624113, 6.962851, 4.377219], [5.069471, 2.659399, 5.595218], [5.068611, 7.506484, 16.405059], [3.624113, 1.256746, 15.781934], [5.073692, 3.632234, 15.023876], [3.624113, 6.057774, 14.323136], [5.059332, -0.200268, 13.65733], [3.624113, 2.210416, 13.004421], [5.084148, 4.632645, 12.281178], [3.624113, 7.038993, 11.610297], [5.060625, 0.754405, 10.919199], [3.624113, 3.191189, 10.27617], [5.075702, 5.600525, 9.540681], [3.624113, 7.998438, 8.869473], [5.068493, 1.741668, 8.243339], [3.624113, 4.177027, 7.513401], [5.073604, 6.544484, 6.785595], [3.624113, 0.300738, 6.177331], [6.482026, 5.165198, 16.98321], [7.977911, 0.702074, 18.30695], [6.443686, 3.229938, 19.054235], [7.977911, 5.740521, 19.425684], [6.506896, -0.654927, 20.216962], [7.977911, 1.746225, 20.993099], [6.526671, 4.247158, 21.611067], [7.977911, 6.654393, 22.220923], [6.523031, 1.192474, 0.471185], [7.977911, 3.62266, 1.107011], [6.525599, 6.094283, 1.708465], [7.977911, 8.497645, 2.489701], [6.523681, 2.159766, 3.201014], [7.977911, 4.644876, 3.745698], [6.522425, 6.970032, 4.380994], [7.977911, 2.659774, 5.588359], [7.977911, 7.488092, 16.346038], [6.488802, 1.194327, 15.689323], [7.977911, 3.767756, 14.695711], [6.50454, 6.129369, 14.276439], [7.977911, -0.192184, 13.608223], [6.506006, 2.190899, 12.918332], [7.977911, 4.690147, 12.148102], [6.515459, 7.072311, 11.565939], [7.977911, 0.761125, 10.890729], [6.519617, 3.189748, 10.226474], [7.977911, 5.621406, 9.486952], [6.520482, 8.015855, 8.851], [7.977911, 1.746215, 8.229001], [6.523635, 4.180561, 7.486864], [7.977911, 6.551575, 6.770264], [6.524215, 0.311388, 6.169925], [7.977911, 2.937505, 17.025355]]}, "relaxed_by_dft_angstrom": {"symbols": ["Ag", "Ag", "Ag", "Ag", "Ag", "Ag", "Ag", "Ag", "Ag", "Ag", "Ag", "Ag", "Ag", "Ag", "Ag", "Ag", "Ag", "Ag", "Ag", "Ag", "Ag", "Ag", "Ag", "Ag", "Ag", "Ag", "Ag", "Ag", "Ag", "Ag", "Ag", "Ag", "Ag", "Ag", "Ag", "Ag", "Ag", "Ag", "Ag", "Ag", "Ag", "Ag", "Ag", "Ag", "Ag", "Ag", "Ag", "Ag", "Ag", "Ag", "Ag", "Ag", "Ag", "Ag", "Ag", "Ag", "Ag", "Ag", "Ag", "Ag", "Ag", "Ag", "Ag", "Ag", "Ag", "Ag", "Ag", "Ag", "Ag", "Ag", "Ag", "Ag", "Ag", "Ag", "Ag", "Ag", "Ag", "Ag", "Ag", "Ag", "Ag", "Ag", "Ag", "Ag", "Ag", "Ag", "Ag", "Ag", "Ag", "Ag", "Ag", "Ag", "Ag", "Ag", "Ag", "Ag", "Ge"], "cell": [[8.707596, 0.0, 0.0], [0.0, 8.707596, 0.0], [0.0, -0.87076, 22.539511]], "positions": [[0.77245, 5.165292, 16.984554], [2.17312, 0.858019, 18.227466], [0.813642, 3.229084, 19.052312], [2.186154, 5.724835, 19.417887], [0.73974, -0.660754, 20.21094], [2.18392, 1.738829, 20.981345], [0.721716, 4.249435, 21.606681], [2.183755, 6.647073, 22.212295], [0.723461, 1.191522, 0.468008], [2.17742, 3.626679, 1.099247], [0.72349, 6.091435, 1.712872], [2.175955, 8.494136, 2.489464], [0.724593, 2.155925, 3.201614], [2.175694, 4.635859, 3.756372], [0.726205, 6.966625, 4.379253], [2.178227, 2.649877, 5.594832], [2.177421, 7.508212, 16.413738], [0.758392, 1.196322, 15.699734], [2.175148, 3.627218, 15.031428], [0.745245, 6.128649, 14.282931], [2.187064, -0.198229, 13.661436], [0.741587, 2.194121, 12.921077], [2.162946, 4.633013, 12.283767], [0.730343, 7.072895, 11.565862], [2.187467, 0.757723, 10.919443], [0.728583, 3.193854, 10.216915], [2.173511, 5.602356, 9.538541], [0.72803, 8.017344, 8.846564], [2.180399, 1.73785, 8.238533], [0.725282, 4.186235, 7.469947], [2.173972, 6.54185, 6.780975], [0.723791, 0.308391, 6.155875], [3.624113, 5.142148, 16.992046], [5.075106, 0.858019, 18.227466], [3.624113, 3.196639, 18.903087], [5.062072, 5.724835, 19.417887], [3.624113, -0.636557, 20.165978], [5.064306, 1.738829, 20.981345], [3.624113, 4.223576, 21.540796], [5.064471, 6.647073, 22.212295], [3.624113, 1.190555, 0.463541], [5.070806, 3.626679, 1.099247], [3.624113, 6.078152, 1.691458], [5.072271, 8.494136, 2.489464], [3.624113, 2.147814, 3.202222], [5.072532, 4.635859, 3.756372], [3.624113, 6.961936, 4.374418], [5.069999, 2.649877, 5.594832], [5.070805, 7.508212, 16.413738], [3.624113, 1.254293, 15.782364], [5.073078, 3.627218, 15.031428], [3.624113, 6.058038, 14.324726], [5.061162, -0.198229, 13.661436], [3.624113, 2.21454, 13.00447], [5.08528, 4.633013, 12.283767], [3.624113, 7.042368, 11.612357], [5.060759, 0.757723, 10.919443], [3.624113, 3.195953, 10.268678], [5.074715, 5.602356, 9.538541], [3.624113, 7.997853, 8.866161], [5.067827, 1.73785, 8.238533], [3.624113, 4.180818, 7.498897], [5.074254, 6.54185, 6.780975], [3.624113, 0.296253, 6.165283], [6.475776, 5.165292, 16.984554], [7.977911, 0.700466, 18.308657], [6.434584, 3.229084, 19.052312], [7.977911, 5.739177, 19.415022], [6.508486, -0.660754, 20.21094], [7.977911, 1.74893, 20.986362], [6.526509, 4.249435, 21.606681], [7.977911, 6.651994, 22.223698], [6.524765, 1.191522, 0.468008], [7.977911, 3.623505, 1.10908], [6.524736, 6.091435, 1.712872], [7.977911, 8.502493, 2.500641], [6.523633, 2.155925, 3.201614], [7.977911, 4.643513, 3.757674], [6.522021, 6.966625, 4.379253], [7.977911, 2.656983, 5.586993], [7.977911, 7.482994, 16.361756], [6.489834, 1.196322, 15.699734], [7.977911, 3.772583, 14.69448], [6.50298, 6.128649, 14.282931], [7.977911, -0.191379, 13.617604], [6.506639, 2.194121, 12.921077], [7.977911, 4.688462, 12.14646], [6.517883, 7.072895, 11.565862], [7.977911, 0.766318, 10.891033], [6.519643, 3.193854, 10.216915], [7.977911, 5.620464, 9.482374], [6.520195, 8.017344, 8.846564], [7.977911, 1.743517, 8.220687], [6.522944, 4.186235, 7.469947], [7.977911, 6.549992, 6.766236], [6.524435, 0.308391, 6.155875], [7.977911, 2.947316, 17.026666]]}}, {"cell": "clean Σ5(100) twist boundary", "dft_version": "0.2.0", "k_mesh": [4, 4, 2], "energy_eV": -760389.0121489483, "stress_GPa": [[1.06, -0.0286, 0.0035], [-0.0286, 1.1029, 0.0017], [0.0035, 0.0017, 0.3469]], "total_site_moment_bohr_magnetons": 0.0, "start_made_by": "relaxation in the learned potential PET-OMat", "start_angstrom": {"symbols": ["Ag", "Ag", "Ag", "Ag", "Ag", "Ag", "Ag", "Ag", "Ag", "Ag", "Ag", "Ag", "Ag", "Ag", "Ag", "Ag", "Ag", "Ag", "Ag", "Ag", "Ag", "Ag", "Ag", "Ag", "Ag", "Ag", "Ag", "Ag", "Ag", "Ag", "Ag", "Ag", "Ag", "Ag", "Ag", "Ag", "Ag", "Ag", "Ag", "Ag", "Ag", "Ag", "Ag", "Ag", "Ag", "Ag", "Ag", "Ag", "Ag", "Ag", "Ag", "Ag", "Ag", "Ag", "Ag", "Ag", "Ag", "Ag", "Ag", "Ag", "Ag", "Ag", "Ag", "Ag", "Ag", "Ag", "Ag", "Ag", "Ag", "Ag", "Ag", "Ag", "Ag", "Ag", "Ag", "Ag", "Ag", "Ag", "Ag", "Ag", "Ag", "Ag", "Ag", "Ag", "Ag", "Ag", "Ag", "Ag", "Ag", "Ag", "Ag", "Ag", "Ag", "Ag", "Ag", "Ag", "Ag", "Ag", "Ag", "Ag"], "cell": [[8.707596, -2.902532, 0.0], [2.902532, 8.707596, 0.0], [2.322026, 1.161013, 21.199068]], "positions": [[11.021211, 4.079211, 16.88076], [5.206446, 4.1582, 17.155065], [5.296016, 6.994522, 17.153913], [2.237293, 1.16633, 17.154943], [11.03289, 1.100667, 17.155405], [12.455213, 5.500447, 19.139728], [6.668747, 5.534104, 19.210138], [9.589259, 2.657854, 19.149111], [3.795747, 2.606174, 19.139265], [3.732892, 5.552141, 19.139755], [-0.008127, 0.016319, 0.010571], [8.709951, 0.014754, 0.010355], [8.705249, 2.922838, 0.026208], [5.210651, 4.075877, 21.194002], [2.883923, 5.822948, 0.010787], [1.460686, 1.498269, 2.080482], [10.183007, 1.446574, 2.080454], [10.120153, 4.392542, 2.080945], [4.32664, 4.340861, 2.071099], [7.247153, 1.464612, 2.010072], [2.894688, 2.919504, 4.33945], [2.883009, 5.898048, 4.064805], [11.678606, 5.832385, 4.065267], [8.619883, 0.004194, 4.066297], [8.709453, 2.840515, 4.065145], [4.288993, 7.327638, 14.664679], [9.570921, -0.274099, 14.938984], [9.044216, 3.734495, 14.664339], [11.366513, 2.102775, 14.664801], [4.868726, 3.152712, 14.665831], [9.279566, 1.719918, 12.680479], [2.859581, 2.92118, 12.670633], [11.018485, 4.080808, 12.609606], [4.670999, 5.236505, 12.680016], [12.765568, 6.440314, 12.679989], [11.311748, 2.048092, 10.610105], [4.931215, 3.218429, 10.609889], [4.352328, 7.274881, 10.625742], [9.563571, -0.276166, 10.594468], [8.984685, 3.780286, 10.610321], [4.636334, 5.278797, 8.539731], [1.150331, 0.558401, 8.540221], [9.2449, 1.762211, 8.540194], [2.897414, 2.917907, 8.610604], [11.056318, 4.077535, 8.549577], [9.626907, -0.328923, 6.555531], [9.047174, 3.846004, 6.554378], [2.549387, 4.89594, 6.555409], [4.871683, 3.26422, 6.555871], [4.344979, 7.272814, 6.281226], [5.216147, 1.176679, 16.88076], [11.01151, 7.060732, 17.155065], [8.198548, 1.189458, 17.153913], [8.042357, 4.068862, 17.154943], [8.130358, 6.905731, 17.155405], [6.650149, 2.597915, 19.139728], [9.571279, -0.27096, 19.210138], [6.686728, 8.462918, 19.149111], [9.600811, 5.508705, 19.139265], [6.635424, -0.252923, 19.139755], [5.796937, 2.918851, 0.010571], [5.807419, 5.819818, 0.010355], [2.900185, 0.020306, 0.026208], [11.015715, 6.978409, 21.194002], [5.786455, 0.017884, 0.010787], [7.26575, 4.400801, 2.080482], [7.280476, 7.251638, 2.080454], [4.315089, 1.49001, 2.080945], [7.229172, -1.464203, 2.071099], [4.344621, 7.269675, 2.010072], [8.699752, 5.822036, 4.33945], [5.785541, 0.092984, 4.064805], [5.873543, 2.929853, 4.065267], [5.717351, 5.809258, 4.066297], [2.904389, -0.062016, 4.065145], [7.191525, 1.522574, 14.664679], [6.668389, 5.530965, 14.938984], [3.239152, 0.831964, 14.664339], [8.463981, 7.907839, 14.664801], [10.673789, 6.055243, 14.665831], [6.377034, 7.524982, 12.680479], [8.664645, 5.823712, 12.670633], [5.213421, 1.178276, 12.609606], [7.573531, -0.568559, 12.680016], [6.960504, 3.537782, 12.679989], [5.506684, -0.85444, 10.610105], [10.736278, 6.120961, 10.609889], [7.25486, 1.469817, 10.625742], [6.661039, 5.528898, 10.594468], [3.179621, 0.877754, 10.610321], [7.538866, -0.526266, 8.539731], [6.955395, 3.460933, 8.540221], [6.342368, 7.567275, 8.540194], [8.702478, 5.820439, 8.610604], [5.251254, 1.175003, 8.549577], [6.724375, 5.476141, 6.555531], [3.24211, 0.943472, 6.554378], [5.451919, -0.909124, 6.555409], [10.676747, 6.166752, 6.555871], [7.247511, 1.46775, 6.281226]]}, "relaxed_by_dft_angstrom": {"symbols": ["Ag", "Ag", "Ag", "Ag", "Ag", "Ag", "Ag", "Ag", "Ag", "Ag", "Ag", "Ag", "Ag", "Ag", "Ag", "Ag", "Ag", "Ag", "Ag", "Ag", "Ag", "Ag", "Ag", "Ag", "Ag", "Ag", "Ag", "Ag", "Ag", "Ag", "Ag", "Ag", "Ag", "Ag", "Ag", "Ag", "Ag", "Ag", "Ag", "Ag", "Ag", "Ag", "Ag", "Ag", "Ag", "Ag", "Ag", "Ag", "Ag", "Ag", "Ag", "Ag", "Ag", "Ag", "Ag", "Ag", "Ag", "Ag", "Ag", "Ag", "Ag", "Ag", "Ag", "Ag", "Ag", "Ag", "Ag", "Ag", "Ag", "Ag", "Ag", "Ag", "Ag", "Ag", "Ag", "Ag", "Ag", "Ag", "Ag", "Ag", "Ag", "Ag", "Ag", "Ag", "Ag", "Ag", "Ag", "Ag", "Ag", "Ag", "Ag", "Ag", "Ag", "Ag", "Ag", "Ag", "Ag", "Ag", "Ag", "Ag"], "cell": [[8.707596, -2.902532, 0.0], [2.902532, 8.707596, 0.0], [2.322026, 1.161013, 21.199068]], "positions": [[11.021211, 4.079211, 16.88076], [5.206446, 4.1582, 17.155065], [5.296016, 6.994522, 17.153913], [2.237293, 1.16633, 17.154943], [11.03289, 1.100667, 17.155405], [12.455213, 5.500447, 19.139728], [6.668747, 5.534104, 19.210138], [9.58926, 2.657854, 19.149111], [3.795747, 2.606173, 19.139265], [3.732892, 5.552141, 19.139755], [-0.008127, 0.016319, 0.010571], [8.709951, 0.014754, 0.010355], [8.705249, 2.922838, 0.026208], [5.210651, 4.075877, 21.194002], [2.883923, 5.822948, 0.010787], [1.460686, 1.498269, 2.080482], [10.183007, 1.446574, 2.080455], [10.120153, 4.392542, 2.080945], [4.32664, 4.340861, 2.071099], [7.247153, 1.464611, 2.010072], [2.894688, 2.919504, 4.33945], [2.883009, 5.898048, 4.064805], [11.678607, 5.832385, 4.065267], [8.619883, 0.004194, 4.066297], [8.709453, 2.840515, 4.065145], [4.288993, 7.327638, 14.664679], [9.570921, -0.274099, 14.938984], [9.044217, 3.734495, 14.664339], [11.366513, 2.102775, 14.664801], [4.868726, 3.152711, 14.665831], [9.279566, 1.719918, 12.680479], [2.859581, 2.92118, 12.670633], [11.018485, 4.080808, 12.609606], [4.670999, 5.236505, 12.680016], [12.765568, 6.440314, 12.679989], [11.311748, 2.048092, 10.610105], [4.931215, 3.218429, 10.609889], [4.352328, 7.274881, 10.625742], [9.563571, -0.276166, 10.594468], [8.984685, 3.780286, 10.610321], [4.636334, 5.278797, 8.539731], [1.150331, 0.558401, 8.540221], [9.2449, 1.762211, 8.540194], [2.897414, 2.917907, 8.610604], [11.056318, 4.077535, 8.549577], [9.626907, -0.328923, 6.555531], [9.047174, 3.846004, 6.554379], [2.549387, 4.89594, 6.555409], [4.871683, 3.26422, 6.555871], [4.344979, 7.272814, 6.281226], [5.216147, 1.176679, 16.88076], [11.01151, 7.060732, 17.155065], [8.198548, 1.189458, 17.153913], [8.042357, 4.068862, 17.154943], [8.130358, 6.905731, 17.155405], [6.650149, 2.597915, 19.139728], [9.571279, -0.27096, 19.210138], [6.686728, 8.462918, 19.149111], [9.600811, 5.508705, 19.139265], [6.635424, -0.252923, 19.139755], [5.796937, 2.918851, 0.010571], [5.807419, 5.819818, 0.010355], [2.900185, 0.020306, 0.026208], [11.015715, 6.978409, 21.194002], [5.786455, 0.017884, 0.010787], [7.26575, 4.400801, 2.080482], [7.280475, 7.251638, 2.080455], [4.315089, 1.49001, 2.080945], [7.229172, -1.464203, 2.071099], [4.344621, 7.269675, 2.010072], [8.699752, 5.822036, 4.33945], [5.785541, 0.092984, 4.064805], [5.873543, 2.929853, 4.065267], [5.717351, 5.809258, 4.066297], [2.904389, -0.062017, 4.065145], [7.191525, 1.522574, 14.664679], [6.668389, 5.530965, 14.938984], [3.239153, 0.831963, 14.664339], [8.463981, 7.907839, 14.664801], [10.67379, 6.055243, 14.665831], [6.377034, 7.524982, 12.680479], [8.664645, 5.823712, 12.670633], [5.213421, 1.178276, 12.609606], [7.573531, -0.568559, 12.680016], [6.960504, 3.537782, 12.679989], [5.506684, -0.85444, 10.610105], [10.736279, 6.120961, 10.609889], [7.25486, 1.469817, 10.625742], [6.661039, 5.528898, 10.594468], [3.179621, 0.877754, 10.610321], [7.538866, -0.526267, 8.539731], [6.955395, 3.460933, 8.540221], [6.342368, 7.567275, 8.540194], [8.702478, 5.820439, 8.610604], [5.251254, 1.175003, 8.549577], [6.724375, 5.476141, 6.555531], [3.24211, 0.943472, 6.554379], [5.451919, -0.909124, 6.555409], [10.676747, 6.166752, 6.555871], [7.247511, 1.46775, 6.281226]]}}, {"cell": "Σ5(100) twist boundary with one Ge", "site": "in place of one Ag, 0.1 Å from site 1, with like sites only 2.71 Å apart, 10 neighbours at 2.60–3.19 Å and the next at 3.80", "energy_from_the_grain_eV": -0.231, "k_mesh": [4, 4, 2], "energy_eV": -757087.7023704698, "stress_GPa": [[1.152, -0.0337, -0.1349], [-0.0337, 1.192, -0.0028], [-0.1349, -0.0028, 0.3537]], "total_site_moment_bohr_magnetons": 0.0, "start_made_by": "relaxation in the learned potential PET-OMat", "start_angstrom": {"symbols": ["Ag", "Ag", "Ag", "Ge", "Ag", "Ag", "Ag", "Ag", "Ag", "Ag", "Ag", "Ag", "Ag", "Ag", "Ag", "Ag", "Ag", "Ag", "Ag", "Ag", "Ag", "Ag", "Ag", "Ag", "Ag", "Ag", "Ag", "Ag", "Ag", "Ag", "Ag", "Ag", "Ag", "Ag", "Ag", "Ag", "Ag", "Ag", "Ag", "Ag", "Ag", "Ag", "Ag", "Ag", "Ag", "Ag", "Ag", "Ag", "Ag", "Ag", "Ag", "Ag", "Ag", "Ag", "Ag", "Ag", "Ag", "Ag", "Ag", "Ag", "Ag", "Ag", "Ag", "Ag", "Ag", "Ag", "Ag", "Ag", "Ag", "Ag", "Ag", "Ag", "Ag", "Ag", "Ag", "Ag", "Ag", "Ag", "Ag", "Ag", "Ag", "Ag", "Ag", "Ag", "Ag", "Ag", "Ag", "Ag", "Ag", "Ag", "Ag", "Ag", "Ag", "Ag", "Ag", "Ag", "Ag", "Ag", "Ag", "Ag"], "cell": [[8.707596, -2.902532, 0.0], [2.902532, 8.707596, 0.0], [2.322026, 1.161013, 21.199068]], "positions": [[11.045685, 4.034625, 16.882793], [5.304692, 4.185223, 17.156605], [5.407618, 7.044447, 17.099833], [2.336875, 1.178139, 17.261486], [11.129911, 1.046571, 17.122843], [12.556248, 5.488404, 19.131204], [6.747198, 5.554696, 19.200249], [9.675893, 2.649593, 19.141448], [3.889632, 2.614678, 19.146928], [3.814871, 5.557231, 19.117958], [0.074925, 0.017568, 0.020671], [8.793213, 0.021678, 0.014935], [8.791517, 2.924929, 0.019202], [5.29211, 4.078589, 21.18935], [2.964607, 5.822224, 0.013454], [1.539274, 1.49441, 2.083759], [10.257274, 1.449992, 2.077535], [10.193782, 4.392932, 2.089443], [4.403702, 4.337149, 2.068874], [7.316962, 1.47804, 2.011454], [2.928027, 2.914571, 4.337242], [2.963376, 5.890005, 4.060685], [11.741391, 5.841752, 4.087465], [8.686212, 0.012064, 4.048837], [8.790233, 2.832626, 4.081318], [4.189765, 7.304615, 14.670725], [9.490106, -0.25222, 14.893111], [8.961288, 3.726838, 14.649528], [11.259068, 2.106587, 14.640632], [4.770693, 3.164478, 14.699981], [9.191228, 1.72295, 12.665205], [2.781135, 2.911956, 12.683912], [10.934297, 4.101393, 12.61148], [4.593115, 5.239487, 12.68819], [12.680132, 6.443762, 12.706726], [11.236982, 2.055274, 10.622256], [4.851035, 3.222383, 10.619351], [4.274112, 7.283282, 10.635582], [9.485283, -0.274397, 10.60202], [8.903073, 3.789141, 10.615107], [4.558222, 5.283566, 8.54114], [1.072996, 0.562524, 8.552331], [9.175395, 1.768075, 8.556143], [2.828791, 2.933181, 8.616376], [10.98487, 4.082863, 8.553211], [9.561688, -0.322725, 6.574623], [8.964114, 3.857911, 6.577323], [2.466197, 4.907294, 6.538837], [4.812592, 3.267749, 6.550384], [4.312648, 7.271347, 6.289433], [5.29399, 1.181143, 16.902208], [11.170659, 7.037541, 17.157334], [8.263021, 1.210981, 17.123202], [8.11868, 4.081264, 17.181335], [8.282374, 6.886133, 17.134815], [6.736721, 2.596282, 19.144086], [9.653362, -0.253138, 19.213337], [6.792598, 8.452958, 19.153575], [9.694762, 5.508104, 19.14886], [6.734456, -0.256106, 19.128192], [5.874916, 2.921328, 0.00307], [5.88944, 5.820676, 0.011511], [2.988057, 0.020724, 0.028417], [11.100208, 6.977599, 21.193055], [5.873779, 0.018632, 0.009993], [7.341852, 4.39357, 2.083061], [7.35629, 7.253502, 2.075295], [4.392995, 1.492617, 2.087896], [7.306136, -1.467419, 2.06794], [4.417124, 7.276679, 2.01366], [8.733068, 5.816008, 4.337234], [5.86688, 0.083547, 4.057662], [5.935873, 2.939477, 4.091091], [5.785216, 5.816606, 4.050458], [2.985298, -0.069656, 4.077876], [7.114625, 1.523538, 14.672691], [6.635762, 5.530434, 14.929118], [3.113012, 0.829362, 14.802953], [8.350042, 7.93337, 14.652721], [10.544964, 6.064794, 14.704344], [6.279231, 7.556531, 12.70338], [8.574112, 5.833445, 12.66999], [5.100975, 1.192961, 12.643843], [7.484504, -0.566722, 12.689111], [6.869352, 3.537075, 12.687621], [5.422254, -0.840669, 10.625464], [10.65609, 6.131834, 10.616753], [7.163563, 1.470982, 10.637212], [6.577959, 5.54106, 10.604512], [3.097844, 0.886563, 10.616926], [7.459235, -0.52204, 8.54079], [6.877936, 3.465171, 8.55565], [6.273394, 7.575187, 8.551138], [8.632508, 5.83751, 8.617422], [5.178345, 1.179332, 8.548598], [6.660287, 5.480301, 6.575507], [3.157849, 0.95652, 6.573071], [5.368647, -0.898293, 6.534967], [10.617916, 6.169005, 6.548929], [7.215846, 1.466239, 6.290487]]}, "relaxed_by_dft_angstrom": {"symbols": ["Ag", "Ag", "Ag", "Ge", "Ag", "Ag", "Ag", "Ag", "Ag", "Ag", "Ag", "Ag", "Ag", "Ag", "Ag", "Ag", "Ag", "Ag", "Ag", "Ag", "Ag", "Ag", "Ag", "Ag", "Ag", "Ag", "Ag", "Ag", "Ag", "Ag", "Ag", "Ag", "Ag", "Ag", "Ag", "Ag", "Ag", "Ag", "Ag", "Ag", "Ag", "Ag", "Ag", "Ag", "Ag", "Ag", "Ag", "Ag", "Ag", "Ag", "Ag", "Ag", "Ag", "Ag", "Ag", "Ag", "Ag", "Ag", "Ag", "Ag", "Ag", "Ag", "Ag", "Ag", "Ag", "Ag", "Ag", "Ag", "Ag", "Ag", "Ag", "Ag", "Ag", "Ag", "Ag", "Ag", "Ag", "Ag", "Ag", "Ag", "Ag", "Ag", "Ag", "Ag", "Ag", "Ag", "Ag", "Ag", "Ag", "Ag", "Ag", "Ag", "Ag", "Ag", "Ag", "Ag", "Ag", "Ag", "Ag", "Ag"], "cell": [[8.707596, -2.902532, 0.0], [2.902532, 8.707596, 0.0], [2.322026, 1.161013, 21.199068]], "positions": [[11.045685, 4.034625, 16.882793], [5.304692, 4.185223, 17.156605], [5.407618, 7.044447, 17.099833], [2.336875, 1.178139, 17.261486], [11.129911, 1.046571, 17.122843], [12.556248, 5.488404, 19.131204], [6.747198, 5.554696, 19.200249], [9.675893, 2.649593, 19.141448], [3.889632, 2.614678, 19.146928], [3.814871, 5.557231, 19.117958], [0.074925, 0.017568, 0.020671], [8.793213, 0.021678, 0.014935], [8.791517, 2.924929, 0.019202], [5.29211, 4.078589, 21.18935], [2.964607, 5.822224, 0.013454], [1.539274, 1.49441, 2.083759], [10.257274, 1.449992, 2.077535], [10.193782, 4.392932, 2.089443], [4.403702, 4.337149, 2.068874], [7.316962, 1.47804, 2.011454], [2.928027, 2.914571, 4.337242], [2.963376, 5.890005, 4.060685], [11.741391, 5.841752, 4.087465], [8.686212, 0.012064, 4.048837], [8.790233, 2.832626, 4.081318], [4.189765, 7.304615, 14.670725], [9.490106, -0.25222, 14.893111], [8.961288, 3.726838, 14.649528], [11.259068, 2.106587, 14.640632], [4.770693, 3.164478, 14.699981], [9.191228, 1.72295, 12.665205], [2.781135, 2.911956, 12.683912], [10.934297, 4.101393, 12.61148], [4.593115, 5.239487, 12.68819], [12.680132, 6.443762, 12.706726], [11.236982, 2.055274, 10.622256], [4.851035, 3.222383, 10.619351], [4.274112, 7.283282, 10.635582], [9.485283, -0.274397, 10.60202], [8.903073, 3.789141, 10.615107], [4.558222, 5.283566, 8.54114], [1.072996, 0.562524, 8.552331], [9.175395, 1.768075, 8.556143], [2.828791, 2.933181, 8.616376], [10.98487, 4.082863, 8.553211], [9.561688, -0.322725, 6.574623], [8.964114, 3.857911, 6.577323], [2.466197, 4.907294, 6.538837], [4.812592, 3.267749, 6.550384], [4.312648, 7.271347, 6.289433], [5.29399, 1.181143, 16.902208], [11.170659, 7.037541, 17.157334], [8.263021, 1.210981, 17.123202], [8.11868, 4.081264, 17.181335], [8.282374, 6.886133, 17.134815], [6.736721, 2.596282, 19.144086], [9.653362, -0.253138, 19.213337], [6.792598, 8.452958, 19.153575], [9.694762, 5.508104, 19.14886], [6.734456, -0.256106, 19.128192], [5.874916, 2.921328, 0.00307], [5.88944, 5.820676, 0.011511], [2.988057, 0.020724, 0.028417], [11.100208, 6.977599, 21.193055], [5.873779, 0.018632, 0.009993], [7.341852, 4.39357, 2.083061], [7.35629, 7.253502, 2.075295], [4.392995, 1.492617, 2.087896], [7.306136, -1.467419, 2.06794], [4.417124, 7.276679, 2.01366], [8.733068, 5.816008, 4.337234], [5.86688, 0.083547, 4.057662], [5.935873, 2.939477, 4.091091], [5.785216, 5.816606, 4.050458], [2.985298, -0.069656, 4.077876], [7.114625, 1.523538, 14.672691], [6.635762, 5.530434, 14.929118], [3.113012, 0.829362, 14.802953], [8.350042, 7.93337, 14.652721], [10.544964, 6.064794, 14.704344], [6.279231, 7.556531, 12.70338], [8.574112, 5.833445, 12.66999], [5.100975, 1.192961, 12.643843], [7.484504, -0.566722, 12.689111], [6.869352, 3.537075, 12.687621], [5.422254, -0.840669, 10.625464], [10.65609, 6.131834, 10.616753], [7.163563, 1.470982, 10.637212], [6.577959, 5.54106, 10.604512], [3.097844, 0.886563, 10.616926], [7.459235, -0.52204, 8.54079], [6.877936, 3.465171, 8.55565], [6.273394, 7.575187, 8.551138], [8.632508, 5.83751, 8.617422], [5.178345, 1.179332, 8.548598], [6.660287, 5.480301, 6.575507], [3.157849, 0.95652, 6.573071], [5.368647, -0.898293, 6.534967], [10.617916, 6.169005, 6.548929], [7.215846, 1.466239, 6.290487]]}}, {"cell": "Σ5(100) twist boundary with one Ge", "site": "interstitial, 9 neighbours at 2.53–2.83 Å and the next at 3.69", "energy_from_the_grain_eV": -0.099, "k_mesh": [4, 4, 2], "energy_eV": -764691.4815276053, "stress_GPa": [[-0.074, -0.0836, -0.1233], [-0.0836, 0.0613, -0.2512], [-0.1233, -0.2512, -0.4078]], "total_site_moment_bohr_magnetons": 0.0, "start_made_by": "relaxation in the learned potential PET-OMat", "start_angstrom": {"symbols": ["Ag", "Ag", "Ag", "Ag", "Ag", "Ag", "Ag", "Ag", "Ag", "Ag", "Ag", "Ag", "Ag", "Ag", "Ag", "Ag", "Ag", "Ag", "Ag", "Ag", "Ag", "Ag", "Ag", "Ag", "Ag", "Ag", "Ag", "Ag", "Ag", "Ag", "Ag", "Ag", "Ag", "Ag", "Ag", "Ag", "Ag", "Ag", "Ag", "Ag", "Ag", "Ag", "Ag", "Ag", "Ag", "Ag", "Ag", "Ag", "Ag", "Ag", "Ag", "Ag", "Ag", "Ag", "Ag", "Ag", "Ag", "Ag", "Ag", "Ag", "Ag", "Ag", "Ag", "Ag", "Ag", "Ag", "Ag", "Ag", "Ag", "Ag", "Ag", "Ag", "Ag", "Ag", "Ag", "Ag", "Ag", "Ag", "Ag", "Ag", "Ag", "Ag", "Ag", "Ag", "Ag", "Ag", "Ag", "Ag", "Ag", "Ag", "Ag", "Ag", "Ag", "Ag", "Ag", "Ag", "Ag", "Ag", "Ag", "Ag", "Ge"], "cell": [[8.707596, -2.902532, 0.0], [2.902532, 8.707596, 0.0], [2.322026, 1.161013, 21.199068]], "positions": [[10.945346, 3.945245, 16.856678], [5.405956, 4.182284, 17.1892], [5.306098, 7.005079, 17.126644], [2.869358, 1.404392, 17.259012], [11.345003, 1.217865, 17.231377], [12.605282, 5.711031, 19.090228], [6.767465, 5.679367, 19.276873], [9.756052, 2.838868, 19.201404], [4.045631, 2.792689, 19.301483], [3.893244, 5.714045, 19.221725], [0.097375, 0.209817, 0.025222], [8.842907, 0.173553, 0.030451], [8.850606, 3.121231, 0.033643], [5.394787, 4.241563, 21.283027], [3.000276, 5.993607, 0.067432], [1.586466, 1.643756, 2.095107], [10.322754, 1.605391, 2.078667], [10.27513, 4.565758, 2.125439], [4.483888, 4.491754, 2.129675], [7.382714, 1.626617, 2.040993], [2.98283, 2.989485, 4.304821], [3.014186, 6.002434, 4.096828], [11.846453, 6.015033, 4.179291], [8.770227, 0.200917, 4.062141], [8.872609, 2.982274, 4.051041], [4.176614, 7.013685, 14.574156], [9.546464, -0.368035, 14.765122], [8.824979, 3.529253, 14.644955], [11.15146, 1.921806, 14.610924], [4.681447, 2.977534, 14.796083], [9.11961, 1.546936, 12.6168], [2.751914, 2.736706, 12.635015], [10.848198, 3.910282, 12.586429], [4.523515, 5.015503, 12.657792], [12.601717, 6.240459, 12.639033], [11.170586, 1.876833, 10.596358], [4.78337, 3.034998, 10.580744], [4.205314, 7.087959, 10.614683], [9.417535, -0.455637, 10.58494], [8.826708, 3.60297, 10.585209], [4.483352, 5.10924, 8.508628], [1.004487, 0.39256, 8.563918], [9.121011, 1.580109, 8.540506], [2.746814, 2.774194, 8.595954], [10.918984, 3.900617, 8.552137], [9.483555, -0.528738, 6.543851], [8.883928, 3.702083, 6.618506], [2.384558, 4.768807, 6.482535], [4.73448, 3.060213, 6.567629], [4.280801, 7.167021, 6.333075], [5.643258, 1.300868, 17.028015], [10.58082, 7.838999, 16.775897], [8.629938, 1.725236, 16.903389], [8.171619, 4.454218, 17.151168], [8.009491, 7.197875, 17.2827], [6.912374, 2.765675, 19.181564], [9.66091, -0.109535, 19.085093], [6.811011, 8.602137, 19.340661], [9.764587, 5.749007, 19.105099], [6.781555, -0.074807, 19.265839], [5.967085, 3.085746, 0.039623], [5.956052, 5.949404, 0.077583], [3.082813, 0.187017, 0.121887], [11.18277, 7.139651, 21.206681], [5.976813, 0.166338, 0.046086], [7.407807, 4.535837, 2.111341], [7.449905, 7.392534, 2.085216], [4.504117, 1.658592, 2.137889], [7.385422, -1.315861, 2.127181], [4.45134, 7.435084, 2.037076], [8.788908, 5.884291, 4.320379], [5.922858, 0.192662, 4.105838], [6.046256, 3.11408, 4.18427], [5.864042, 6.01615, 4.056049], [3.064401, 0.089213, 4.02566], [7.081792, 1.261426, 14.634733], [6.565857, 5.387147, 14.868926], [3.060756, 0.611427, 14.638207], [8.274391, 7.725655, 14.633859], [10.407223, 5.866501, 14.671778], [6.236522, 7.343993, 12.623193], [8.502715, 5.619488, 12.634493], [5.053891, 1.019722, 12.627036], [7.405515, -0.768808, 12.640306], [6.777448, 3.327514, 12.682773], [5.358425, -1.023348, 10.598878], [10.578516, 5.943002, 10.589066], [7.097344, 1.287451, 10.610873], [6.506933, 5.339366, 10.57613], [3.03896, 0.704721, 10.590964], [7.38939, -0.695089, 8.515783], [6.804385, 3.29114, 8.54931], [6.214063, 7.385488, 8.53666], [8.548962, 5.68099, 8.599722], [5.11172, 0.992053, 8.542585], [6.57664, 5.276359, 6.536781], [3.075564, 0.791065, 6.604702], [5.28984, -1.04129, 6.486708], [10.5485, 5.966177, 6.574694], [7.191151, 1.362091, 6.334334], [12.420012, 6.085291, 16.321414]]}, "relaxed_by_dft_angstrom": {"symbols": ["Ag", "Ag", "Ag", "Ag", "Ag", "Ag", "Ag", "Ag", "Ag", "Ag", "Ag", "Ag", "Ag", "Ag", "Ag", "Ag", "Ag", "Ag", "Ag", "Ag", "Ag", "Ag", "Ag", "Ag", "Ag", "Ag", "Ag", "Ag", "Ag", "Ag", "Ag", "Ag", "Ag", "Ag", "Ag", "Ag", "Ag", "Ag", "Ag", "Ag", "Ag", "Ag", "Ag", "Ag", "Ag", "Ag", "Ag", "Ag", "Ag", "Ag", "Ag", "Ag", "Ag", "Ag", "Ag", "Ag", "Ag", "Ag", "Ag", "Ag", "Ag", "Ag", "Ag", "Ag", "Ag", "Ag", "Ag", "Ag", "Ag", "Ag", "Ag", "Ag", "Ag", "Ag", "Ag", "Ag", "Ag", "Ag", "Ag", "Ag", "Ag", "Ag", "Ag", "Ag", "Ag", "Ag", "Ag", "Ag", "Ag", "Ag", "Ag", "Ag", "Ag", "Ag", "Ag", "Ag", "Ag", "Ag", "Ag", "Ag", "Ge"], "cell": [[8.707596, -2.902532, 0.0], [2.902532, 8.707596, 0.0], [2.322026, 1.161013, 21.199068]], "positions": [[10.945346, 3.945245, 16.856678], [5.405956, 4.182284, 17.1892], [5.306098, 7.005079, 17.126644], [2.869358, 1.404392, 17.259012], [11.345003, 1.217865, 17.231377], [12.605282, 5.711031, 19.090228], [6.767465, 5.679367, 19.276873], [9.756052, 2.838868, 19.201404], [4.045631, 2.792689, 19.301483], [3.893244, 5.714045, 19.221725], [0.097375, 0.209817, 0.025222], [8.842907, 0.173553, 0.030451], [8.850606, 3.121231, 0.033643], [5.394787, 4.241563, 21.283027], [3.000276, 5.993607, 0.067432], [1.586466, 1.643756, 2.095107], [10.322754, 1.605391, 2.078667], [10.27513, 4.565758, 2.125439], [4.483888, 4.491754, 2.129675], [7.382714, 1.626617, 2.040993], [2.98283, 2.989485, 4.304821], [3.014186, 6.002434, 4.096828], [11.846453, 6.015033, 4.179291], [8.770227, 0.200917, 4.062141], [8.872609, 2.982274, 4.051041], [4.176614, 7.013685, 14.574156], [9.546464, -0.368035, 14.765122], [8.824979, 3.529253, 14.644955], [11.15146, 1.921806, 14.610924], [4.681447, 2.977534, 14.796083], [9.11961, 1.546936, 12.6168], [2.751914, 2.736706, 12.635015], [10.848198, 3.910282, 12.586429], [4.523515, 5.015503, 12.657792], [12.601717, 6.240459, 12.639033], [11.170586, 1.876833, 10.596358], [4.78337, 3.034998, 10.580744], [4.205314, 7.087959, 10.614683], [9.417535, -0.455637, 10.58494], [8.826708, 3.60297, 10.585209], [4.483352, 5.10924, 8.508628], [1.004487, 0.39256, 8.563918], [9.121011, 1.580109, 8.540506], [2.746814, 2.774194, 8.595954], [10.918984, 3.900617, 8.552137], [9.483555, -0.528738, 6.543851], [8.883928, 3.702083, 6.618506], [2.384558, 4.768807, 6.482535], [4.73448, 3.060213, 6.567629], [4.280801, 7.167021, 6.333075], [5.643258, 1.300868, 17.028015], [10.58082, 7.838999, 16.775897], [8.629938, 1.725236, 16.903389], [8.171619, 4.454218, 17.151168], [8.009491, 7.197875, 17.2827], [6.912374, 2.765675, 19.181564], [9.66091, -0.109535, 19.085093], [6.811011, 8.602137, 19.340661], [9.764587, 5.749007, 19.105099], [6.781555, -0.074807, 19.265839], [5.967085, 3.085746, 0.039623], [5.956052, 5.949404, 0.077583], [3.082813, 0.187017, 0.121887], [11.18277, 7.139651, 21.206681], [5.976813, 0.166338, 0.046086], [7.407807, 4.535837, 2.111341], [7.449905, 7.392534, 2.085216], [4.504117, 1.658592, 2.137889], [7.385422, -1.315861, 2.127181], [4.45134, 7.435084, 2.037076], [8.788908, 5.884291, 4.320379], [5.922858, 0.192662, 4.105838], [6.046256, 3.11408, 4.18427], [5.864042, 6.01615, 4.056049], [3.064401, 0.089213, 4.02566], [7.081792, 1.261426, 14.634733], [6.565857, 5.387147, 14.868926], [3.060756, 0.611427, 14.638207], [8.274391, 7.725655, 14.633859], [10.407223, 5.866501, 14.671778], [6.236522, 7.343993, 12.623193], [8.502715, 5.619488, 12.634493], [5.053891, 1.019722, 12.627036], [7.405515, -0.768808, 12.640306], [6.777448, 3.327514, 12.682773], [5.358425, -1.023348, 10.598878], [10.578516, 5.943002, 10.589066], [7.097344, 1.287451, 10.610873], [6.506933, 5.339366, 10.57613], [3.03896, 0.704721, 10.590964], [7.38939, -0.695089, 8.515783], [6.804385, 3.29114, 8.54931], [6.214063, 7.385488, 8.53666], [8.548962, 5.68099, 8.599722], [5.11172, 0.992053, 8.542585], [6.57664, 5.276359, 6.536781], [3.075564, 0.791065, 6.604702], [5.28984, -1.04129, 6.486708], [10.5485, 5.966177, 6.574694], [7.191151, 1.362091, 6.334334], [12.420012, 6.085291, 16.321414]]}}, {"cell": "Σ5(100) twist boundary with one Ge", "site": "in place of one Ag, 0.0 Å from site 3, with like sites only 2.85 Å apart, 12 neighbours at 2.80–3.05 Å and the next at 4.03", "energy_from_the_grain_eV": 0.021, "k_mesh": [4, 4, 2], "energy_eV": -757087.4493801286, "stress_GPa": [[1.1372, -0.018, 0.0091], [-0.018, 1.1893, 0.0042], [0.0091, 0.0042, 0.2529]], "total_site_moment_bohr_magnetons": 0.0, "start_made_by": "relaxation in the learned potential PET-OMat", "start_angstrom": {"symbols": ["Ag", "Ag", "Ag", "Ag", "Ag", "Ag", "Ag", "Ag", "Ag", "Ag", "Ag", "Ag", "Ag", "Ag", "Ag", "Ag", "Ag", "Ag", "Ag", "Ag", "Ag", "Ag", "Ag", "Ag", "Ag", "Ag", "Ag", "Ag", "Ag", "Ag", "Ag", "Ag", "Ag", "Ag", "Ag", "Ag", "Ag", "Ag", "Ag", "Ag", "Ag", "Ag", "Ge", "Ag", "Ag", "Ag", "Ag", "Ag", "Ag", "Ag", "Ag", "Ag", "Ag", "Ag", "Ag", "Ag", "Ag", "Ag", "Ag", "Ag", "Ag", "Ag", "Ag", "Ag", "Ag", "Ag", "Ag", "Ag", "Ag", "Ag", "Ag", "Ag", "Ag", "Ag", "Ag", "Ag", "Ag", "Ag", "Ag", "Ag", "Ag", "Ag", "Ag", "Ag", "Ag", "Ag", "Ag", "Ag", "Ag", "Ag", "Ag", "Ag", "Ag", "Ag", "Ag", "Ag", "Ag", "Ag", "Ag", "Ag"], "cell": [[8.707596, -2.902532, 0.0], [2.902532, 8.707596, 0.0], [2.322026, 1.161013, 21.199068]], "positions": [[11.023289, 4.084994, 16.883557], [5.2093, 4.164531, 17.158797], [5.297812, 7.002003, 17.156825], [2.240335, 1.174128, 17.159206], [11.035712, 1.107658, 17.160196], [12.456588, 5.506545, 19.143249], [6.669529, 5.540245, 19.215138], [9.591084, 2.663606, 19.155109], [3.797982, 2.612973, 19.144678], [3.734513, 5.558616, 19.143821], [-0.007808, 0.020744, 0.016439], [8.711009, 0.019666, 0.016598], [8.707125, 2.928574, 0.032637], [5.211023, 4.082023, 21.199737], [2.884729, 5.828205, 0.015208], [1.459349, 1.502384, 2.085551], [10.18594, 1.452583, 2.087187], [10.124165, 4.3938, 2.091341], [4.326248, 4.347284, 2.078829], [7.247162, 1.46936, 2.014479], [2.889228, 2.926482, 4.348451], [2.881227, 5.8977, 4.092022], [11.676833, 5.838268, 4.075275], [8.616689, 0.007513, 4.064608], [8.710553, 2.843439, 4.06901], [4.292493, 7.329439, 14.665673], [9.575023, -0.272045, 14.944133], [9.045607, 3.740634, 14.669798], [11.368697, 2.107513, 14.668078], [4.868883, 3.155556, 14.670372], [9.283863, 1.722712, 12.698577], [2.864417, 2.923454, 12.675563], [11.021326, 4.086301, 12.611982], [4.671499, 5.239236, 12.682358], [12.77105, 6.44562, 12.68294], [11.31577, 2.05117, 10.61401], [4.934666, 3.220809, 10.615926], [4.359109, 7.276464, 10.634241], [9.571468, -0.273847, 10.599444], [8.989525, 3.78508, 10.611823], [4.65323, 5.277334, 8.546567], [1.157782, 0.545264, 8.542969], [9.218472, 1.77, 8.529164], [2.905304, 2.910841, 8.616601], [11.066595, 4.088098, 8.559254], [9.6255, -0.348312, 6.549692], [9.038417, 3.848205, 6.564784], [2.513936, 4.892741, 6.585948], [4.857489, 3.277522, 6.552747], [4.340018, 7.266922, 6.289766], [5.21928, 1.182169, 16.884616], [11.012845, 7.066985, 17.158222], [8.201898, 1.196379, 17.158183], [8.04549, 4.075976, 17.161338], [8.131669, 6.912607, 17.161497], [6.652174, 2.603536, 19.145197], [9.572511, -0.265334, 19.215245], [6.687753, 8.46969, 19.153314], [9.602575, 5.514826, 19.144617], [6.637735, -0.246747, 19.144582], [5.797195, 2.924401, 0.016556], [5.807283, 5.825691, 0.01555], [2.899847, 0.024812, 0.032707], [11.016536, 6.982417, 21.200008], [5.786915, 0.022825, 0.017221], [7.266382, 4.406298, 2.085476], [7.278179, 7.255585, 2.086575], [4.312752, 1.496594, 2.085287], [7.226513, -1.463451, 2.075975], [4.339837, 7.271651, 2.018447], [8.698837, 5.816083, 4.350812], [5.779067, 0.095317, 4.065772], [5.872838, 2.935177, 4.067497], [5.715656, 5.813351, 4.07286], [2.898253, -0.058127, 4.06726], [7.191873, 1.525023, 14.669736], [6.670951, 5.534418, 14.943094], [3.244192, 0.831488, 14.668141], [8.467921, 7.907229, 14.6679], [10.679159, 6.058708, 14.668573], [6.382836, 7.525663, 12.685264], [8.670538, 5.8235, 12.6709], [5.221833, 1.180638, 12.612799], [7.57867, -0.565609, 12.684805], [6.962946, 3.541819, 12.686622], [5.513344, -0.849974, 10.616044], [10.741927, 6.13047, 10.612407], [7.257641, 1.473524, 10.634089], [6.666636, 5.529992, 10.598988], [3.184923, 0.877951, 10.618877], [7.550673, -0.507065, 8.533633], [6.959188, 3.451289, 8.535722], [6.34719, 7.567917, 8.545651], [8.706299, 5.843353, 8.617434], [5.236525, 1.174616, 8.553017], [6.723727, 5.480198, 6.56149], [3.245302, 0.941588, 6.553081], [5.453659, -0.90937, 6.556368], [10.67383, 6.161969, 6.563607], [7.216512, 1.463919, 6.254097]]}, "relaxed_by_dft_angstrom": {"symbols": ["Ag", "Ag", "Ag", "Ag", "Ag", "Ag", "Ag", "Ag", "Ag", "Ag", "Ag", "Ag", "Ag", "Ag", "Ag", "Ag", "Ag", "Ag", "Ag", "Ag", "Ag", "Ag", "Ag", "Ag", "Ag", "Ag", "Ag", "Ag", "Ag", "Ag", "Ag", "Ag", "Ag", "Ag", "Ag", "Ag", "Ag", "Ag", "Ag", "Ag", "Ag", "Ag", "Ge", "Ag", "Ag", "Ag", "Ag", "Ag", "Ag", "Ag", "Ag", "Ag", "Ag", "Ag", "Ag", "Ag", "Ag", "Ag", "Ag", "Ag", "Ag", "Ag", "Ag", "Ag", "Ag", "Ag", "Ag", "Ag", "Ag", "Ag", "Ag", "Ag", "Ag", "Ag", "Ag", "Ag", "Ag", "Ag", "Ag", "Ag", "Ag", "Ag", "Ag", "Ag", "Ag", "Ag", "Ag", "Ag", "Ag", "Ag", "Ag", "Ag", "Ag", "Ag", "Ag", "Ag", "Ag", "Ag", "Ag", "Ag"], "cell": [[8.707596, -2.902532, 0.0], [2.902532, 8.707596, 0.0], [2.322026, 1.161013, 21.199068]], "positions": [[11.023289, 4.084994, 16.883557], [5.2093, 4.164531, 17.158797], [5.297812, 7.002003, 17.156825], [2.240335, 1.174128, 17.159206], [11.035712, 1.107658, 17.160196], [12.456588, 5.506545, 19.143249], [6.669529, 5.540245, 19.215138], [9.591084, 2.663606, 19.155109], [3.797982, 2.612973, 19.144678], [3.734513, 5.558616, 19.143821], [-0.007808, 0.020744, 0.016439], [8.711009, 0.019666, 0.016598], [8.707125, 2.928574, 0.032637], [5.211023, 4.082023, 21.199737], [2.884729, 5.828205, 0.015208], [1.459349, 1.502384, 2.085551], [10.18594, 1.452583, 2.087187], [10.124165, 4.3938, 2.091341], [4.326248, 4.347284, 2.078829], [7.247162, 1.46936, 2.014479], [2.889228, 2.926482, 4.348451], [2.881227, 5.8977, 4.092022], [11.676833, 5.838268, 4.075275], [8.616689, 0.007513, 4.064608], [8.710553, 2.843439, 4.06901], [4.292493, 7.329439, 14.665673], [9.575023, -0.272045, 14.944133], [9.045607, 3.740634, 14.669798], [11.368697, 2.107513, 14.668078], [4.868883, 3.155556, 14.670372], [9.283863, 1.722712, 12.698577], [2.864417, 2.923454, 12.675563], [11.021326, 4.086301, 12.611982], [4.671499, 5.239236, 12.682358], [12.77105, 6.44562, 12.68294], [11.31577, 2.05117, 10.61401], [4.934666, 3.220809, 10.615926], [4.359109, 7.276464, 10.634241], [9.571468, -0.273847, 10.599444], [8.989525, 3.78508, 10.611823], [4.65323, 5.277334, 8.546567], [1.157782, 0.545264, 8.542969], [9.218472, 1.77, 8.529164], [2.905304, 2.910841, 8.616601], [11.066595, 4.088098, 8.559254], [9.6255, -0.348312, 6.549692], [9.038417, 3.848205, 6.564784], [2.513936, 4.892741, 6.585948], [4.857489, 3.277522, 6.552747], [4.340018, 7.266922, 6.289766], [5.21928, 1.182169, 16.884616], [11.012845, 7.066985, 17.158222], [8.201898, 1.196379, 17.158183], [8.04549, 4.075976, 17.161338], [8.131669, 6.912607, 17.161497], [6.652174, 2.603536, 19.145197], [9.572511, -0.265334, 19.215245], [6.687753, 8.46969, 19.153314], [9.602575, 5.514826, 19.144617], [6.637735, -0.246747, 19.144582], [5.797195, 2.924401, 0.016556], [5.807283, 5.825691, 0.01555], [2.899847, 0.024812, 0.032707], [11.016536, 6.982417, 21.200008], [5.786915, 0.022825, 0.017221], [7.266382, 4.406298, 2.085476], [7.278179, 7.255585, 2.086575], [4.312752, 1.496594, 2.085287], [7.226513, -1.463451, 2.075975], [4.339837, 7.271651, 2.018447], [8.698837, 5.816083, 4.350812], [5.779067, 0.095317, 4.065772], [5.872838, 2.935177, 4.067497], [5.715656, 5.813351, 4.07286], [2.898253, -0.058127, 4.06726], [7.191873, 1.525023, 14.669736], [6.670951, 5.534418, 14.943094], [3.244192, 0.831488, 14.668141], [8.467921, 7.907229, 14.6679], [10.679159, 6.058708, 14.668573], [6.382836, 7.525663, 12.685264], [8.670538, 5.8235, 12.6709], [5.221833, 1.180638, 12.612799], [7.57867, -0.565609, 12.684805], [6.962946, 3.541819, 12.686622], [5.513344, -0.849974, 10.616044], [10.741927, 6.13047, 10.612407], [7.257641, 1.473524, 10.634089], [6.666636, 5.529992, 10.598988], [3.184923, 0.877951, 10.618877], [7.550673, -0.507065, 8.533633], [6.959188, 3.451289, 8.535722], [6.34719, 7.567917, 8.545651], [8.706299, 5.843353, 8.617434], [5.236525, 1.174616, 8.553017], [6.723727, 5.480198, 6.56149], [3.245302, 0.941588, 6.553081], [5.453659, -0.90937, 6.556368], [10.67383, 6.161969, 6.563607], [7.216512, 1.463919, 6.254097]]}}], "run_times": ["r²SCAN equation of state in the DFT code (1 atoms): 14 s on 16 vCPUs (Intel Xeon).", "vibrations with the learned potential PET-OMat (108 atoms): 63 s on 16 vCPUs (Intel Xeon).", "search for sites, and vibrations, with the learned potential PET-OMat, 4 runs (88 to 108 atoms): 107 to 212 s each on 16 vCPUs (AMD EPYC, Intel Xeon).", "r²SCAN relaxation, 15 runs (88 to 108 atoms): 86 to 950 s each on 16 vCPUs (AMD EPYC, Intel Xeon).", "search for the boundary's structure with the learned potential PET-OMat, 3 runs (88 to 100 atoms): 48 to 56 s each on 16 vCPUs (Intel Xeon)."]}